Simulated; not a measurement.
{"material": "NbH₂ on Si(110)", "family": "metallic compounds on silicon and germanium", "design": {"semiconductor": "Si", "face": "(110)", "contact": "NbH2"}, "name": "NbH₂ on Si(110)", "semiconductor": "Si", "semiconductor_face": "(110)", "contact": "NbH2", "contact_structure": "relaxed from COD 9009022", "contact_space_group": "Fm-3m", "spin": "none, so any magnetic order is left out", "terminating_element": null, "segregated_element": null, "method": "Periodic cells of alternating semiconductor and contact, each with two interfaces and its own orientation of the contact, which takes the strain. The learned potential PET-MAD chose each cell's endings and arrangement. Our DFT code then relaxed all but the semiconductor's middle in r²SCAN (PAW, 480 eV). A barrier joins r²SCAN's Fermi level to the bulk's HSE06 band edges through the electrostatic potential in that middle, with spin–orbit coupling in the valence edge. It and the interface energy are means of the cell's two interfaces. The interface energy is against the bulk semiconductor and the strained contact, whose strain energy is the learned potential's, at the chemical potentials given, and against the pure element for any added atoms. A relaxation has settled once its forces are under 0.12 eV/Å and the next step promises under 0.03 eV, or once they are under 0.35 eV/Å and two steps have gained under 0.03 eV.", "check_against_measurements": {"summary": "This method failed its comparison with measurements on such contacts. Against published barriers of 12 compound contacts on Si and Ge, half of them sputtered nitrides and most with one reading, it was 0.30 eV off (root mean square). The difference between two contacts was 0.36 eV off, which is worse than the 0.26 eV of predicting none, and had the right sign in only 7 of 18 pairs that differ by 0.2 eV or more. Three of the nitrides, including the worst miss, had an amorphous layer at the interface, which the calculation lacks, but it fails without them too. SiGe and interface energies are unchecked. So these values are this method's, and aren't known to be a real contact's.", "properties": {}}, "notes": ["every interface is clean and at 0 K; the search lets the outer 3 to 4 Å of each crystal mix, which for a reactive metal can take up most or all of the contact, as that may be only 11 Å thick", "the search is short and can miss the lowest arrangement, and the barriers have no image lowering or band bending", "the k-mesh is shifted to leave out the zone's centre, so states at a band's very edge aren't sampled; a negative barrier means that the Fermi level lies in the band, and its size is rough", "VASP supplied the band edges' small steps from the k-mesh to the true extrema, and the spin–orbit shift"], "caution": "Some of these results are doubtful; see the notes after them.", "electron_barrier_eV": 0.34, "hole_barrier_eV": 0.78, "hse06_band_gap_eV": 1.12, "interface_energy_J_per_m2": 0.97, "values_are": "means over the cells", "cells_without_a_result": 0, "barrier_standard_error_eV": 0.07, "barrier_standard_error_is": "from the 0.14 eV by which such a contact's cells usually scatter", "chemical_potentials_against_the_elements_eV": {"Si": 0.0, "Nb": -0.41, "H": -0.2}, "cells": [{"contact_face": "(100)", "contact_strains_percent": [3.6, -2.3], "area_angstrom2": 62.8, "formula": "H60Nb39Si78", "electron_barrier_eV": 0.42, "hole_barrier_eV": 0.7, "interface_energy_J_per_m2": 0.92, "rough_electron_barriers_at_the_semiconductors_upper_and_lower_faces_from_the_field_in_its_middle_eV": [0.29, 0.54], "depth_of_the_deepest_atom_whose_bonding_differs_from_the_bulks_angstrom": 3.9, "k_mesh": [4, 4, 1], "largest_force_eV_per_angstrom": 0.111, "relaxation_settled": true, "thickest_mixed_layer_angstrom": 2.0, "contact_atoms": 99, "contact_atoms_over_3.6_angstrom_from_the_semiconductors": 56, "structure_from_the_learned_potential": {"lattice_angstrom": [[3.846, 5.44, 0.0], [-7.693, 5.44, 0.0], [1.375, 0.371, 38.065]], "species": ["Nb", "Nb", "Nb", "Nb", "Nb", "Nb", "H", "H", "H", "H", "H", "H", "H", "H", "H", "H", "H", "H", "Nb", "Nb", "Nb", "Nb", "Nb", "Nb", "Si", "Si", "Si", "Si", "Si", "Si", "Nb", "Nb", "Si", "Si", "Si", "Si", "Si", "Si", "Si", "Si", "Si", "Si", "Si", "Si", "Si", "Si", "Si", "Si", "Si", "Si", "Si", "Si", "Si", "Si", "Si", "Si", "Si", "Si", "Si", "Si", "Si", "Si", "Si", "Si", "Si", "Si", "Si", "Si", "Si", "Si", "Si", "Si", "Si", "Si", "Si", "Si", "Si", "Si", "Si", "Si", "Si", "Si", "Si", "Si", "Si", "Si", "Si", "Si", "Si", "Si", "Si", "Si", "Si", "Si", "Si", "Si", "Si", "Si", "Nb", "Si", "Si", "Si", "Si", "Si", "Si", "Nb", "Nb", "Nb", "Nb", "Nb", "Nb", "H", "H", "H", "H", "H", "H", "H", "H", "H", "H", "H", "H", "Nb", "Nb", "Nb", "Nb", "Nb", "Nb", "H", "H", "H", "H", "H", "H", "H", "H", "H", "H", "H", "H", "Nb", "Nb", "Nb", "Nb", "Nb", "Nb", "H", "H", "H", "H", "H", "H", "H", "H", "H", "H", "H", "H", "Nb", "Nb", "Nb", "Nb", "Nb", "Nb", "H", "H", "H", "H", "H", "H", "H", "H", "H", "H", "H", "H"], "cartesian_positions_angstrom": [[-5.505, 7.145, -15.86], [-2.854, 5.458, -15.838], [-0.242, 3.657, -15.855], [1.585, 6.35, -15.818], [-3.599, 9.843, -15.84], [-0.947, 8.239, -15.822], [-1.066, 2.155, -14.853], [-6.275, 5.628, -14.82], [-2.004, 6.915, -14.797], [-4.7, 8.572, -14.724], [-1.398, 4.798, -14.718], [0.482, 7.512, -14.679], [-3.725, 4.065, -14.696], [-4.265, 6.173, -14.674], [2.738, 5.224, -14.687], [0.578, 5.08, -14.68], [0.915, 2.604, -14.66], [-2.329, 8.963, -14.625], [0.084, 0.99, -13.637], [-2.086, 3.303, -13.634], [-3.443, 7.601, -13.525], [-0.668, 6.488, -13.407], [-5.122, 4.701, -13.386], [1.617, 4.002, -13.333], [1.685, 6.398, -12.293], [-2.87, 5.445, -12.218], [-5.512, 7.143, -12.147], [-3.734, 9.803, -11.97], [-0.525, 4.602, -11.708], [-1.804, 8.189, -11.626], [-0.159, 2.197, -11.227], [-3.169, 3.155, -11.154], [-3.798, 10.721, -9.745], [-3.672, 5.466, -9.715], [-5.717, 6.694, -9.708], [1.879, 6.669, -9.568], [-0.096, 5.412, -9.535], [-1.849, 7.0, -9.521], [-3.768, 4.143, -7.73], [-5.758, 8.112, -7.778], [-1.946, 2.652, -7.666], [-3.87, 9.535, -7.706], [-0.022, 3.994, -7.681], [-1.884, 8.291, -7.62], [-1.901, 6.826, -5.771], [-5.758, 6.803, -5.797], [-1.945, 1.332, -5.735], [-3.817, 5.466, -5.77], [-0.008, 0.015, -5.774], [-0.011, 5.41, -5.778], [-3.846, 4.08, -3.846], [-3.846, 9.519, -3.846], [0.0, 4.08, -3.846], [-1.923, 8.159, -3.846], [1.923, 2.72, -3.846], [-1.923, 2.72, -3.846], [-1.923, 6.8, -1.923], [-5.77, 6.8, -1.923], [-1.923, 1.36, -1.923], [-3.846, 5.44, -1.923], [0.0, 0.0, -1.923], [0.0, 5.44, -1.923], [-3.846, 4.08, 0.0], [-3.846, 9.519, 0.0], [0.0, 4.08, 0.0], [-1.923, 8.159, 0.0], [1.923, 2.72, 0.0], [-1.923, 2.72, 0.0], [-1.923, 6.8, 1.923], [-5.77, 6.8, 1.923], [-1.923, 1.36, 1.923], [-3.846, 5.44, 1.923], [0.0, 0.0, 1.923], [0.0, 5.44, 1.923], [-3.846, 4.08, 3.846], [-3.846, 9.519, 3.846], [0.0, 4.08, 3.846], [-1.923, 8.159, 3.846], [1.923, 2.72, 3.846], [-1.923, 2.72, 3.846], [-1.914, 6.822, 5.771], [-5.798, 6.759, 5.753], [-1.908, 1.387, 5.817], [-3.824, 5.45, 5.776], [-0.034, -0.013, 5.752], [0.008, 5.475, 5.747], [-3.906, 9.44, 7.606], [-1.894, 8.242, 7.644], [-0.022, 4.101, 7.647], [-3.798, 4.118, 7.716], [1.858, 2.663, 7.684], [-1.929, 2.698, 7.806], [-5.839, 6.565, 9.513], [-3.96, 10.656, 9.566], [-3.741, 5.56, 9.57], [-1.905, 7.002, 9.589], [-0.16, 5.41, 9.654], [1.865, 6.646, 9.797], [-0.068, 2.784, 10.008], [-4.254, 9.755, 11.752], [-1.81, 7.956, 11.796], [-6.156, 7.156, 11.831], [-1.463, 3.78, 11.829], [-3.646, 5.208, 11.87], [0.508, 6.336, 11.938], [-0.914, 1.311, 12.872], [1.036, 3.99, 13.014], [-5.944, 4.84, 13.174], [-4.012, 7.551, 13.219], [-3.521, 3.061, 13.324], [-1.568, 5.817, 13.411], [2.025, 5.366, 14.17], [0.058, 2.612, 14.172], [-7.359, 5.832, 14.247], [-3.1, 8.956, 14.326], [-2.075, 2.118, 14.352], [-5.035, 6.214, 14.336], [-5.393, 8.541, 14.311], [-2.536, 4.408, 14.452], [-0.15, 4.825, 14.42], [-0.597, 7.177, 14.485], [-4.788, 3.987, 14.53], [-2.873, 6.717, 14.584], [-4.429, 9.889, 15.426], [-6.368, 7.163, 15.418], [0.773, 6.232, 15.486], [-1.163, 3.494, 15.49], [-3.813, 5.331, 15.608], [-1.887, 8.076, 15.617], [-0.245, 4.905, 16.568], [-5.377, 8.504, 16.522], [-2.825, 6.683, 16.653], [-2.175, 2.184, 16.573], [-7.304, 5.794, 16.526], [-4.752, 3.968, 16.662], [-2.447, 4.41, 16.694], [0.117, 2.611, 16.65], [-5.149, 6.27, 16.682], [-0.527, 7.131, 16.692], [2.038, 5.331, 16.648], [-3.231, 8.988, 16.693], [-0.878, 1.281, 17.688], [-6.07, 4.876, 17.741], [-3.439, 3.076, 17.75], [1.047, 3.994, 17.687], [-4.141, 7.588, 17.737], [-1.512, 5.793, 17.747], [0.098, 2.626, 18.812], [-5.075, 6.203, 18.83], [-2.462, 4.431, 18.835], [1.989, 5.373, 18.793], [-3.167, 8.931, 18.827], [-0.575, 7.169, 18.837], [-2.113, 2.211, 18.905], [-7.342, 5.791, 18.894], [-4.773, 3.951, 18.91], [-0.187, 4.923, 18.903], [-5.423, 8.492, 18.896], [-2.84, 6.675, 18.905], [-4.45, 9.863, 19.973], [-1.89, 8.03, 20.009], [0.746, 6.317, 19.995], [-6.354, 7.106, 20.009], [-3.781, 5.301, 19.988], [-1.146, 3.573, 20.006], [-7.33, 5.747, 21.063], [-4.753, 3.945, 21.035], [-2.132, 2.241, 21.061], [-5.369, 8.464, 21.022], [-2.824, 6.639, 21.045], [-0.178, 4.944, 21.05], [2.021, 5.401, 21.117], [-3.211, 8.909, 21.125], [-0.535, 7.211, 21.15], [0.112, 2.64, 21.148], [-5.09, 6.149, 21.137], [-2.439, 4.477, 21.132]]}, "structure_relaxed_in_r2scan": {"lattice_angstrom": [[3.846, 5.44, 0.0], [-7.693, 5.44, 0.0], [1.341, 0.427, 38.147]], "species": ["Nb", "Nb", "Nb", "Nb", "Nb", "Nb", "H", "H", "H", "H", "H", "H", "H", "H", "H", "H", "H", "H", "Nb", "Nb", "Nb", "Nb", "Nb", "Nb", "Si", "Si", "Si", "Si", "Si", "Si", "Nb", "Nb", "Si", "Si", "Si", "Si", "Si", "Si", "Si", "Si", "Si", "Si", "Si", "Si", "Si", "Si", "Si", "Si", "Si", "Si", "Si", "Si", "Si", "Si", "Si", "Si", "Si", "Si", "Si", "Si", "Si", "Si", "Si", "Si", "Si", "Si", "Si", "Si", "Si", "Si", "Si", "Si", "Si", "Si", "Si", "Si", "Si", "Si", "Si", "Si", "Si", "Si", "Si", "Si", "Si", "Si", "Si", "Si", "Si", "Si", "Si", "Si", "Si", "Si", "Si", "Si", "Si", "Si", "Nb", "Si", "Si", "Si", "Si", "Si", "Si", "Nb", "Nb", "Nb", "Nb", "Nb", "Nb", "H", "H", "H", "H", "H", "H", "H", "H", "H", "H", "H", "H", "Nb", "Nb", "Nb", "Nb", "Nb", "Nb", "H", "H", "H", "H", "H", "H", "H", "H", "H", "H", "H", "H", "Nb", "Nb", "Nb", "Nb", "Nb", "Nb", "H", "H", "H", "H", "H", "H", "H", "H", "H", "H", "H", "H", "Nb", "Nb", "Nb", "Nb", "Nb", "Nb", "H", "H", "H", "H", "H", "H", "H", "H", "H", "H", "H", "H"], "cartesian_positions_angstrom": [[-5.436, 7.088, -15.872], [-2.84, 5.378, -15.86], [-0.237, 3.52, -15.958], [1.624, 6.216, -15.914], [-3.542, 9.801, -15.883], [-0.906, 8.143, -15.878], [-1.066, 2.019, -14.908], [-6.252, 5.597, -14.814], [-1.986, 6.857, -14.815], [-4.649, 8.533, -14.756], [-1.381, 4.698, -14.791], [0.54, 7.399, -14.785], [-3.723, 4.002, -14.748], [-4.222, 6.127, -14.664], [2.79, 5.168, -14.698], [0.586, 4.968, -14.779], [0.951, 2.522, -14.725], [-2.288, 8.917, -14.66], [0.1, 0.991, -13.676], [-2.1, 3.198, -13.759], [-3.404, 7.58, -13.566], [-0.603, 6.528, -13.444], [-5.098, 4.653, -13.473], [1.651, 3.954, -13.453], [1.7, 6.308, -12.328], [-2.806, 5.419, -12.329], [-5.506, 7.117, -12.167], [-3.758, 9.829, -12.025], [-0.529, 4.589, -11.741], [-1.847, 8.148, -11.63], [-0.218, 2.17, -11.296], [-3.159, 3.16, -11.304], [-3.852, 10.724, -9.786], [-3.72, 5.339, -9.737], [-5.717, 6.643, -9.745], [1.876, 6.777, -9.558], [-0.105, 5.482, -9.575], [-1.953, 6.952, -9.529], [-3.797, 4.123, -7.69], [-5.783, 8.116, -7.827], [-1.939, 2.672, -7.612], [-3.884, 9.527, -7.733], [-0.027, 4.037, -7.71], [-1.912, 8.258, -7.633], [-1.919, 6.816, -5.766], [-5.777, 6.815, -5.821], [-1.938, 1.335, -5.716], [-3.844, 5.463, -5.763], [-0.015, 0.003, -5.79], [-0.009, 5.416, -5.782], [-3.846, 4.08, -3.846], [-3.846, 9.519, -3.846], [0.0, 4.08, -3.846], [-1.923, 8.159, -3.846], [1.923, 2.72, -3.846], [-1.923, 2.72, -3.846], [-1.923, 6.8, -1.923], [-5.77, 6.8, -1.923], [-1.923, 1.36, -1.923], [-3.846, 5.44, -1.923], [0.0, 0.0, -1.923], [0.0, 5.44, -1.923], [-3.846, 4.08, 0.0], [-3.846, 9.519, 0.0], [0.0, 4.08, 0.0], [-1.923, 8.159, 0.0], [1.923, 2.72, 0.0], [-1.923, 2.72, 0.0], [-1.923, 6.8, 1.923], [-5.77, 6.8, 1.923], [-1.923, 1.36, 1.923], [-3.846, 5.44, 1.923], [0.0, 0.0, 1.923], [0.0, 5.44, 1.923], [-3.846, 4.08, 3.846], [-3.846, 9.519, 3.846], [0.0, 4.08, 3.846], [-1.923, 8.159, 3.846], [1.923, 2.72, 3.846], [-1.923, 2.72, 3.846], [-1.912, 6.829, 5.78], [-5.796, 6.77, 5.769], [-1.892, 1.38, 5.78], [-3.827, 5.456, 5.78], [-0.022, -0.021, 5.753], [0.018, 5.486, 5.752], [-3.896, 9.458, 7.623], [-1.892, 8.243, 7.657], [-0.01, 4.096, 7.628], [-3.789, 4.115, 7.707], [1.875, 2.66, 7.709], [-1.907, 2.72, 7.707], [-5.799, 6.552, 9.554], [-3.935, 10.676, 9.581], [-3.715, 5.53, 9.586], [-1.875, 6.979, 9.592], [-0.092, 5.434, 9.702], [1.862, 6.704, 9.664], [-0.068, 2.756, 9.934], [-4.3, 9.794, 11.744], [-1.806, 7.888, 11.806], [-6.267, 7.13, 11.852], [-1.46, 3.671, 11.868], [-3.619, 5.143, 11.884], [0.484, 6.277, 11.936], [-0.958, 1.265, 12.952], [1.021, 3.956, 13.008], [-5.958, 4.851, 13.172], [-4.052, 7.562, 13.184], [-3.556, 2.996, 13.366], [-1.581, 5.74, 13.468], [2.001, 5.321, 14.168], [0.048, 2.587, 14.15], [-7.336, 5.82, 14.252], [-3.112, 8.947, 14.26], [-2.134, 2.07, 14.372], [-5.047, 6.225, 14.265], [-5.383, 8.541, 14.285], [-2.562, 4.344, 14.419], [-0.164, 4.767, 14.402], [-0.621, 7.106, 14.443], [-4.812, 3.983, 14.481], [-2.905, 6.718, 14.499], [-4.403, 9.881, 15.406], [-6.344, 7.16, 15.399], [0.724, 6.179, 15.48], [-1.2, 3.449, 15.462], [-3.818, 5.326, 15.543], [-1.895, 8.052, 15.55], [-0.26, 4.834, 16.547], [-5.37, 8.508, 16.485], [-2.829, 6.669, 16.599], [-2.194, 2.128, 16.54], [-7.294, 5.793, 16.485], [-4.746, 3.95, 16.605], [-2.483, 4.386, 16.662], [0.099, 2.579, 16.623], [-5.116, 6.272, 16.643], [-0.557, 7.117, 16.666], [2.018, 5.289, 16.628], [-3.191, 8.99, 16.657], [-0.894, 1.227, 17.706], [-6.043, 4.893, 17.731], [-3.447, 3.04, 17.761], [1.04, 3.942, 17.728], [-4.124, 7.599, 17.727], [-1.519, 5.763, 17.736], [0.075, 2.577, 18.814], [-5.056, 6.218, 18.832], [-2.479, 4.415, 18.83], [1.98, 5.322, 18.811], [-3.141, 8.937, 18.831], [-0.582, 7.138, 18.839], [-2.143, 2.144, 18.919], [-7.333, 5.77, 18.912], [-4.758, 3.957, 18.921], [-0.219, 4.868, 18.917], [-5.405, 8.474, 18.921], [-2.825, 6.681, 18.912], [-4.441, 9.838, 20.004], [-1.868, 8.025, 20.035], [0.72, 6.247, 20.01], [-6.357, 7.093, 20.028], [-3.766, 5.317, 20.014], [-1.183, 3.514, 19.999], [-7.304, 5.716, 21.08], [-4.736, 3.952, 21.089], [-2.151, 2.177, 21.091], [-5.333, 8.422, 21.068], [-2.812, 6.649, 21.091], [-0.226, 4.894, 21.08], [1.995, 5.34, 21.159], [-3.186, 8.908, 21.184], [-0.536, 7.172, 21.201], [0.078, 2.59, 21.161], [-5.072, 6.162, 21.191], [-2.439, 4.456, 21.185]]}}, {"contact_face": "(111)", "contact_strains_percent": [-0.3, -2.3], "area_angstrom2": 104.6, "formula": "H121Nb75Si150", "electron_barrier_eV": 0.32, "hole_barrier_eV": 0.8, "interface_energy_J_per_m2": 0.79, "k_mesh": [6, 2, 1], "largest_force_eV_per_angstrom": 0.111, "relaxation_settled": true, "thickest_mixed_layer_angstrom": 0.4, "contact_atoms": 196, "contact_atoms_over_3.6_angstrom_from_the_semiconductors": 144, "structure_from_the_learned_potential": {"lattice_angstrom": [[0.0, 5.44, 0.0], [-19.232, 0.0, 0.0], [6.166, -1.268, 44.546]], "species": ["Nb", "Nb", "Nb", "Nb", "Nb", "Nb", "Nb", "Nb", "Nb", "Nb", "Nb", "Nb", "H", "H", "H", "H", "H", "H", "H", "H", "H", "H", "H", "H", "H", "H", "H", "H", "H", "H", "H", "H", "H", "H", "H", "H", "Nb", "Nb", "Nb", "Nb", "Nb", "Nb", "Nb", "Nb", "Nb", "Nb", "Nb", "Nb", "H", "Si", "Si", "Si", "Si", "Si", "Si", "Si", "Si", "Si", "Si", "Nb", "Si", "Si", "Si", "Si", "Si", "Si", "Si", "Si", "Si", "Si", "Si", "Si", "Si", "Si", "Si", "Si", "Si", "Si", "Si", "Si", "Si", "Si", "Si", "Si", "Si", "Si", "Si", "Si", "Si", "Si", "Si", "Si", "Si", "Si", "Si", "Si", "Si", "Si", "Si", "Si", "Si", "Si", "Si", "Si", "Si", "Si", "Si", "Si", "Si", "Si", "Si", "Si", "Si", "Si", "Si", "Si", "Si", "Si", "Si", "Si", "Si", "Si", "Si", "Si", "Si", "Si", "Si", "Si", "Si", "Si", "Si", "Si", "Si", "Si", "Si", "Si", "Si", "Si", "Si", "Si", "Si", "Si", "Si", "Si", "Si", "Si", "Si", "Si", "Si", "Si", "Si", "Si", "Si", "Si", "Si", "Si", "Si", "Si", "Si", "Si", "Si", "Si", "Si", "Si", "Si", "Si", "Si", "Si", "Si", "Si", "Si", "Si", "Si", "Si", "Si", "Si", "Si", "Si", "Si", "Si", "Si", "Si", "Si", "Si", "Si", "Si", "Si", "Si", "Si", "Si", "Nb", "Nb", "Si", "Si", "Si", "Si", "Si", "Si", "Si", "Si", "Si", "Si", "Nb", "Nb", "Nb", "Nb", "Nb", "Nb", "Nb", "Nb", "Nb", "Nb", "Nb", "Nb", "H", "H", "H", "H", "H", "H", "H", "H", "H", "H", "H", "H", "H", "H", "H", "H", "H", "H", "H", "H", "H", "H", "H", "H", "Nb", "Nb", "Nb", "Nb", "Nb", "Nb", "Nb", "Nb", "Nb", "Nb", "Nb", "Nb", "H", "H", "H", "H", "H", "H", "H", "H", "H", "H", "H", "H", "H", "H", "H", "H", "H", "H", "H", "H", "H", "H", "H", "H", "Nb", "Nb", "Nb", "Nb", "Nb", "Nb", "Nb", "Nb", "Nb", "Nb", "Nb", "Nb", "H", "H", "H", "H", "H", "H", "H", "H", "H", "H", "H", "H", "H", "H", "H", "H", "H", "H", "H", "H", "H", "H", "H", "H", "Nb", "Nb", "Nb", "Nb", "Nb", "Nb", "Nb", "Nb", "Nb", "Nb", "Nb", "Nb", "H", "H", "H", "H", "H", "H", "H", "H", "H", "H", "H", "H", "H", "H", "H", "H", "H", "H", "H", "H", "H", "H", "H", "H"], "cartesian_positions_angstrom": [[-1.318, 1.384, -18.377], [-14.123, 1.428, -18.317], [-18.915, 4.189, -18.33], [-2.957, 4.021, -18.327], [-17.353, 1.459, -18.3], [-15.709, 4.156, -18.292], [-12.492, 4.06, -18.265], [-10.888, 1.329, -18.256], [-4.545, 1.297, -18.29], [-9.304, 3.991, -18.223], [-6.115, 3.965, -18.208], [-7.711, 1.258, -18.177], [-12.534, 0.476, -17.702], [-2.897, 0.423, -17.734], [-1.282, 3.234, -17.74], [-15.738, 0.56, -17.663], [-17.326, 3.293, -17.615], [-18.946, 0.569, -17.598], [-9.333, 0.379, -17.541], [-6.096, 0.358, -17.553], [-14.12, 3.239, -17.565], [-10.927, 3.135, -17.517], [-7.716, 3.082, -17.49], [-4.497, 3.096, -17.506], [-1.38, 1.472, -16.462], [-18.865, 4.342, -16.379], [-17.444, 1.554, -16.368], [-15.794, 4.299, -16.362], [-14.153, 1.541, -16.358], [-2.926, 3.984, -16.371], [-10.903, 1.329, -16.3], [-12.53, 4.032, -16.302], [-4.538, 1.281, -16.329], [-9.346, 3.918, -16.24], [-7.714, 1.25, -16.195], [-6.037, 3.859, -16.213], [-12.602, 0.499, -15.728], [-2.889, 0.428, -15.74], [-1.192, 3.295, -15.741], [-15.807, 0.743, -15.683], [-14.221, 3.33, -15.586], [-9.388, 0.304, -15.53], [-17.334, 3.366, -15.563], [-6.044, 0.287, -15.533], [-19.074, 0.728, -15.536], [-7.722, 3.121, -15.466], [-10.986, 3.137, -15.478], [-4.382, 3.029, -15.442], [-14.226, 5.214, -14.958], [-1.961, 1.804, -13.815], [-12.696, 2.067, -13.759], [-4.411, 5.033, -13.732], [-11.226, 5.216, -13.694], [-6.295, 1.95, -13.624], [-16.099, 4.676, -13.64], [-18.539, 4.643, -13.615], [-17.342, 1.437, -13.629], [-7.711, 5.207, -13.601], [-9.208, 1.924, -13.599], [-1.958, 4.498, -13.422], [-13.329, 2.782, -11.623], [-11.444, 4.221, -11.555], [-1.986, 2.636, -11.566], [-3.918, 4.153, -11.549], [-15.397, 3.92, -11.556], [-5.829, 2.788, -11.505], [-17.298, 2.495, -11.499], [-9.552, 2.824, -11.476], [-7.681, 4.227, -11.459], [-19.206, 3.915, -11.456], [-13.43, 1.371, -9.702], [-15.343, 5.384, -9.682], [-11.492, 0.069, -9.611], [-1.938, 1.316, -9.622], [-0.004, 5.382, -9.611], [-3.888, 0.025, -9.604], [-5.776, 1.421, -9.593], [-9.596, 1.44, -9.583], [-17.292, 1.237, -9.573], [-7.691, 0.096, -9.553], [-13.45, 2.707, -7.736], [-17.291, 2.691, -7.708], [-11.544, 4.108, -7.708], [-1.93, 2.71, -7.703], [-15.363, 4.063, -7.722], [-7.686, 4.123, -7.671], [-3.84, 4.094, -7.687], [-5.768, 2.76, -7.669], [-9.613, 2.775, -7.665], [-19.23, 4.042, -7.683], [-13.461, 1.364, -5.788], [-9.621, 1.373, -5.77], [-5.764, 1.37, -5.767], [-1.918, 1.353, -5.774], [-17.298, 1.352, -5.771], [-11.544, 0.007, -5.77], [-7.693, 0.023, -5.75], [-3.842, 0.008, -5.764], [0.007, -0.008, -5.775], [-15.378, -0.012, -5.787], [-11.539, 4.08, -3.846], [-7.693, 4.08, -3.846], [-3.846, 4.08, -3.846], [0.0, 4.08, -3.846], [-15.386, 4.08, -3.846], [-9.616, 2.72, -3.846], [-5.77, 2.72, -3.846], [-1.923, 2.72, -3.846], [-17.309, 2.72, -3.846], [-13.462, 2.72, -3.846], [-9.616, 1.36, -1.923], [-5.77, 1.36, -1.923], [-1.923, 1.36, -1.923], [-17.309, 1.36, -1.923], [-13.462, 1.36, -1.923], [-7.693, 0.0, -1.923], [-3.846, 0.0, -1.923], [-19.232, 0.0, -1.923], [-15.386, 0.0, -1.923], [-11.539, 0.0, -1.923], [-7.693, 4.08, 0.0], [-3.846, 4.08, 0.0], [0.0, 4.08, 0.0], [-15.386, 4.08, 0.0], [-11.539, 4.08, 0.0], [-5.77, 2.72, 0.0], [-1.923, 2.72, 0.0], [-17.309, 2.72, 0.0], [-13.462, 2.72, 0.0], [-9.616, 2.72, 0.0], [-5.77, 1.36, 1.923], [-1.923, 1.36, 1.923], [-17.309, 1.36, 1.923], [-13.462, 1.36, 1.923], [-9.616, 1.36, 1.923], [-3.846, 0.0, 1.923], [-19.232, 0.0, 1.923], [-15.386, 0.0, 1.923], [-11.539, 0.0, 1.923], [-7.693, 0.0, 1.923], [-3.846, 4.08, 3.846], [0.0, 4.08, 3.846], [-15.386, 4.08, 3.846], [-11.539, 4.08, 3.846], [-7.693, 4.08, 3.846], [-1.923, 2.72, 3.846], [-17.309, 2.72, 3.846], [-13.462, 2.72, 3.846], [-9.616, 2.72, 3.846], [-5.77, 2.72, 3.846], [-1.925, 1.342, 5.758], [-17.306, 1.335, 5.753], [-13.462, 1.359, 5.779], [-9.626, 1.375, 5.784], [-5.777, 1.363, 5.77], [-0.001, -0.02, 5.773], [-15.382, -0.015, 5.777], [-11.544, 0.002, 5.783], [-7.704, 0.013, 5.764], [-3.851, 0.002, 5.766], [-19.234, 4.009, 7.666], [-5.776, 2.753, 7.674], [-3.842, 4.071, 7.679], [-15.39, 4.04, 7.689], [-9.635, 2.761, 7.704], [-1.933, 2.678, 7.688], [-7.705, 4.118, 7.699], [-17.306, 2.662, 7.685], [-13.463, 2.709, 7.718], [-11.555, 4.111, 7.734], [-7.716, 0.128, 9.569], [-17.319, 1.229, 9.561], [-5.761, 1.406, 9.597], [-19.232, 5.329, 9.593], [-1.89, 1.274, 9.588], [-3.843, 5.432, 9.603], [-15.39, 5.365, 9.628], [-9.647, 1.457, 9.661], [-13.504, 1.345, 9.65], [-11.563, 0.062, 9.663], [-17.325, 2.523, 11.468], [-5.82, 2.821, 11.506], [-7.715, 4.317, 11.509], [-19.191, 3.938, 11.495], [-9.632, 2.916, 11.532], [-3.753, 4.043, 11.528], [-15.463, 3.953, 11.515], [-1.854, 2.531, 11.556], [-11.633, 4.162, 11.596], [-13.486, 2.682, 11.59], [-5.654, 4.934, 13.396], [-3.899, 2.02, 13.407], [-17.316, 1.524, 13.614], [-18.727, 4.766, 13.625], [-15.978, 4.8, 13.633], [-8.12, 5.41, 13.703], [-9.321, 2.192, 13.706], [-6.487, 2.291, 13.722], [-3.075, 4.6, 13.748], [-1.426, 1.559, 13.74], [-13.436, 1.873, 13.809], [-11.914, 4.911, 13.826], [-1.455, 3.544, 15.48], [-7.955, 3.436, 15.516], [-17.359, 3.584, 15.511], [-14.147, 3.672, 15.558], [-11.134, 3.195, 15.603], [-15.648, 1.009, 15.547], [-19.01, 0.936, 15.564], [-9.671, 0.516, 15.623], [-4.745, 3.475, 15.627], [-3.065, 0.758, 15.723], [-6.376, 0.77, 15.742], [-12.61, 0.736, 15.894], [-17.329, 5.451, 16.233], [-19.026, 2.777, 16.259], [-1.361, 5.376, 16.298], [-3.051, 2.667, 16.31], [-15.748, 2.797, 16.317], [-9.482, 2.374, 16.368], [-4.733, 5.325, 16.377], [-7.99, 5.23, 16.416], [-6.376, 2.633, 16.423], [-12.772, 2.631, 16.465], [-14.303, 5.388, 16.445], [-11.152, 4.977, 16.472], [-1.481, 3.561, 17.529], [-17.486, 3.555, 17.535], [-15.872, 0.82, 17.558], [-14.297, 3.512, 17.604], [-7.962, 3.427, 17.618], [-19.102, 0.859, 17.574], [-11.142, 3.38, 17.655], [-9.569, 0.656, 17.659], [-4.74, 3.508, 17.672], [-3.109, 0.818, 17.714], [-6.36, 0.745, 17.745], [-12.727, 0.725, 17.864], [-17.508, 5.382, 18.214], [-19.112, 2.691, 18.243], [-1.461, 5.379, 18.271], [-3.077, 2.673, 18.283], [-9.539, 2.495, 18.319], [-15.921, 2.634, 18.281], [-4.717, 5.346, 18.347], [-7.96, 5.245, 18.356], [-6.341, 2.596, 18.361], [-12.763, 2.581, 18.4], [-11.138, 5.203, 18.403], [-14.374, 5.302, 18.385], [-14.38, 1.699, 19.035], [-12.78, 4.402, 19.056], [-17.539, 1.756, 18.951], [-15.994, 4.434, 18.978], [-1.469, 1.777, 18.973], [-19.094, 4.5, 18.953], [-4.684, 1.756, 19.013], [-3.072, 4.496, 18.988], [-7.924, 1.646, 19.016], [-6.314, 4.426, 19.019], [-11.154, 1.634, 19.045], [-9.525, 4.309, 19.03], [-17.578, 5.359, 20.211], [-15.983, 2.616, 20.263], [-1.52, 5.403, 20.256], [-19.164, 2.659, 20.23], [-4.71, 5.389, 20.312], [-3.116, 2.674, 20.271], [-7.926, 5.338, 20.327], [-6.314, 2.639, 20.326], [-11.15, 5.33, 20.366], [-9.54, 2.602, 20.307], [-14.373, 5.343, 20.346], [-12.759, 2.602, 20.365], [-19.176, 4.484, 20.92], [-17.595, 1.739, 20.914], [-3.106, 4.503, 20.956], [-1.527, 1.785, 20.943], [-6.307, 4.478, 20.973], [-4.702, 1.776, 20.976], [-9.532, 4.443, 20.98], [-7.923, 1.741, 20.966], [-12.769, 4.451, 20.994], [-11.143, 1.731, 20.996], [-16.002, 4.451, 20.926], [-14.392, 1.739, 20.979], [-16.006, 0.839, 21.62], [-14.397, 3.575, 21.643], [-19.183, 0.86, 21.653], [-17.599, 3.56, 21.62], [-3.105, 0.883, 21.678], [-1.523, 3.599, 21.668], [-6.304, 0.87, 21.667], [-4.696, 3.602, 21.668], [-9.523, 0.844, 21.663], [-7.909, 3.574, 21.653], [-12.772, 0.854, 21.655], [-11.147, 3.569, 21.668], [-19.196, 4.506, 22.911], [-17.617, 1.77, 22.895], [-3.118, 4.524, 22.941], [-1.538, 1.799, 22.934], [-6.305, 4.526, 22.947], [-4.705, 1.8, 22.95], [-9.532, 4.537, 22.95], [-7.912, 1.806, 22.94], [-12.774, 4.525, 22.954], [-11.148, 1.817, 22.962], [-16.01, 4.49, 22.902], [-14.396, 1.787, 22.942], [-1.542, 3.619, 23.65], [-19.197, 0.887, 23.64], [-4.71, 3.63, 23.641], [-3.119, 0.905, 23.66], [-7.922, 3.644, 23.618], [-6.311, 0.922, 23.641], [-11.152, 3.663, 23.633], [-9.533, 0.941, 23.627], [-14.396, 3.63, 23.603], [-12.771, 0.935, 23.614], [-17.612, 3.596, 23.598], [-16.018, 0.889, 23.584], [-17.601, 5.416, 24.279], [-15.998, 2.723, 24.25], [-1.542, 5.429, 24.37], [-19.193, 2.71, 24.341], [-4.72, 5.451, 24.316], [-3.125, 2.729, 24.343], [-7.927, 5.477, 24.272], [-6.32, 2.757, 24.305], [-11.15, 5.508, 24.279], [-9.535, 2.78, 24.285], [-14.391, 5.471, 24.219], [-12.773, 2.774, 24.257], [-1.534, 3.61, 25.627], [-19.22, 0.892, 25.612], [-4.705, 3.66, 25.608], [-3.1, 0.907, 25.631], [-7.91, 3.736, 25.581], [-6.302, 0.97, 25.598], [-11.129, 3.791, 25.58], [-9.562, 1.05, 25.581], [-14.419, 3.695, 25.549], [-12.781, 1.07, 25.563], [-17.636, 3.631, 25.567], [-16.028, 0.929, 25.536]]}, "structure_relaxed_in_r2scan": {"lattice_angstrom": [[0.0, 5.44, 0.0], [-19.232, 0.0, 0.0], [6.405, -1.356, 44.512]], "species": ["Nb", "Nb", "Nb", "Nb", "Nb", "Nb", "Nb", "Nb", "Nb", "Nb", "Nb", "Nb", "H", "H", "H", "H", "H", "H", "H", "H", "H", "H", "H", "H", "H", "H", "H", "H", "H", "H", "H", "H", "H", "H", "H", "H", "Nb", "Nb", "Nb", "Nb", "Nb", "Nb", "Nb", "Nb", "Nb", "Nb", "Nb", "Nb", "H", "Si", "Si", "Si", "Si", "Si", "Si", "Si", "Si", "Si", "Si", "Nb", "Si", "Si", "Si", "Si", "Si", "Si", "Si", "Si", "Si", "Si", "Si", "Si", "Si", "Si", "Si", "Si", "Si", "Si", "Si", "Si", "Si", "Si", "Si", "Si", "Si", "Si", "Si", "Si", "Si", "Si", "Si", "Si", "Si", "Si", "Si", "Si", "Si", "Si", "Si", "Si", "Si", "Si", "Si", "Si", "Si", "Si", "Si", "Si", "Si", "Si", "Si", "Si", "Si", "Si", "Si", "Si", "Si", "Si", "Si", "Si", "Si", "Si", "Si", "Si", "Si", "Si", "Si", "Si", "Si", "Si", "Si", "Si", "Si", "Si", "Si", "Si", "Si", "Si", "Si", "Si", "Si", "Si", "Si", "Si", "Si", "Si", "Si", "Si", "Si", "Si", "Si", "Si", "Si", "Si", "Si", "Si", "Si", "Si", "Si", "Si", "Si", "Si", "Si", "Si", "Si", "Si", "Si", "Si", "Si", "Si", "Si", "Si", "Si", "Si", "Si", "Si", "Si", "Si", "Si", "Si", "Si", "Si", "Si", "Si", "Si", "Si", "Si", "Si", "Si", "Si", "Nb", "Nb", "Si", "Si", "Si", "Si", "Si", "Si", "Si", "Si", "Si", "Si", "Nb", "Nb", "Nb", "Nb", "Nb", "Nb", "Nb", "Nb", "Nb", "Nb", "Nb", "Nb", "H", "H", "H", "H", "H", "H", "H", "H", "H", "H", "H", "H", "H", "H", "H", "H", "H", "H", "H", "H", "H", "H", "H", "H", "Nb", "Nb", "Nb", "Nb", "Nb", "Nb", "Nb", "Nb", "Nb", "Nb", "Nb", "Nb", "H", "H", "H", "H", "H", "H", "H", "H", "H", "H", "H", "H", "H", "H", "H", "H", "H", "H", "H", "H", "H", "H", "H", "H", "Nb", "Nb", "Nb", "Nb", "Nb", "Nb", "Nb", "Nb", "Nb", "Nb", "Nb", "Nb", "H", "H", "H", "H", "H", "H", "H", "H", "H", "H", "H", "H", "H", "H", "H", "H", "H", "H", "H", "H", "H", "H", "H", "H", "Nb", "Nb", "Nb", "Nb", "Nb", "Nb", "Nb", "Nb", "Nb", "Nb", "Nb", "Nb", "H", "H", "H", "H", "H", "H", "H", "H", "H", "H", "H", "H", "H", "H", "H", "H", "H", "H", "H", "H", "H", "H", "H", "H"], "cartesian_positions_angstrom": [[-1.316, 1.385, -18.349], [-14.144, 1.415, -18.313], [-18.929, 4.184, -18.307], [-2.944, 4.057, -18.32], [-17.36, 1.441, -18.29], [-15.739, 4.126, -18.278], [-12.533, 4.087, -18.28], [-10.898, 1.357, -18.198], [-4.555, 1.322, -18.265], [-9.316, 4.057, -18.214], [-6.135, 4.039, -18.195], [-7.723, 1.313, -18.199], [-12.541, 0.492, -17.7], [-2.913, 0.446, -17.689], [-1.285, 3.234, -17.692], [-15.757, 0.527, -17.658], [-17.342, 3.269, -17.582], [-18.953, 0.566, -17.578], [-9.314, 0.42, -17.474], [-6.132, 0.419, -17.516], [-14.141, 3.218, -17.556], [-10.94, 3.194, -17.524], [-7.733, 3.143, -17.501], [-4.527, 3.147, -17.57], [-1.391, 1.42, -16.408], [-18.834, 4.285, -16.367], [-17.367, 1.465, -16.362], [-15.72, 4.147, -16.354], [-14.168, 1.454, -16.348], [-2.856, 4.0, -16.386], [-10.902, 1.391, -16.23], [-12.58, 4.079, -16.308], [-4.541, 1.316, -16.286], [-9.334, 3.981, -16.209], [-7.742, 1.208, -16.201], [-6.115, 3.936, -16.212], [-12.589, 0.508, -15.79], [-2.946, 0.387, -15.72], [-1.135, 3.278, -15.694], [-15.755, 0.558, -15.711], [-14.158, 3.21, -15.602], [-9.362, 0.337, -15.48], [-17.296, 3.29, -15.578], [-6.083, 0.387, -15.539], [-19.014, 0.683, -15.567], [-7.763, 3.032, -15.542], [-11.028, 3.248, -15.535], [-4.412, 3.125, -15.608], [-14.152, 5.11, -14.982], [-1.882, 1.766, -13.794], [-12.55, 2.018, -13.736], [-4.508, 4.909, -13.759], [-11.267, 5.258, -13.652], [-6.024, 2.294, -13.771], [-16.132, 4.617, -13.604], [-18.549, 4.574, -13.653], [-17.264, 1.328, -13.638], [-7.65, 4.836, -13.72], [-9.897, 1.94, -13.573], [-1.954, 4.523, -13.442], [-13.311, 2.742, -11.616], [-11.463, 4.218, -11.515], [-1.983, 2.639, -11.582], [-3.927, 4.17, -11.542], [-15.378, 3.883, -11.544], [-5.803, 2.766, -11.492], [-17.296, 2.47, -11.53], [-9.578, 2.82, -11.439], [-7.676, 4.178, -11.474], [-19.201, 3.902, -11.468], [-13.444, 1.36, -9.686], [-15.348, 5.369, -9.684], [-11.515, 0.06, -9.579], [-1.942, 1.317, -9.628], [-0.009, 5.376, -9.633], [-3.879, 0.014, -9.593], [-5.778, 1.384, -9.591], [-9.615, 1.419, -9.568], [-17.296, 1.23, -9.583], [-7.707, 0.073, -9.57], [-13.46, 2.699, -7.728], [-17.295, 2.691, -7.719], [-11.549, 4.088, -7.695], [-1.926, 2.705, -7.709], [-15.366, 4.061, -7.72], [-7.689, 4.12, -7.669], [-3.849, 4.074, -7.687], [-5.781, 2.746, -7.681], [-9.609, 2.766, -7.66], [-19.235, 4.046, -7.695], [-13.463, 1.358, -5.783], [-9.62, 1.369, -5.765], [-5.767, 1.366, -5.769], [-1.922, 1.352, -5.776], [-17.304, 1.357, -5.774], [-11.543, 0.001, -5.769], [-7.693, 0.022, -5.751], [-3.844, -0.001, -5.769], [0.005, -0.009, -5.78], [-15.384, -0.011, -5.787], [-11.539, 4.08, -3.846], [-7.693, 4.08, -3.846], [-3.846, 4.08, -3.846], [0.0, 4.08, -3.846], [-15.386, 4.08, -3.846], [-9.616, 2.72, -3.846], [-5.77, 2.72, -3.846], [-1.923, 2.72, -3.846], [-17.309, 2.72, -3.846], [-13.462, 2.72, -3.846], [-9.616, 1.36, -1.923], [-5.77, 1.36, -1.923], [-1.923, 1.36, -1.923], [-17.309, 1.36, -1.923], [-13.462, 1.36, -1.923], [-7.693, 0.0, -1.923], [-3.846, 0.0, -1.923], [-19.232, 0.0, -1.923], [-15.386, 0.0, -1.923], [-11.539, 0.0, -1.923], [-7.693, 4.08, 0.0], [-3.846, 4.08, 0.0], [0.0, 4.08, 0.0], [-15.386, 4.08, 0.0], [-11.539, 4.08, 0.0], [-5.77, 2.72, 0.0], [-1.923, 2.72, 0.0], [-17.309, 2.72, 0.0], [-13.462, 2.72, 0.0], [-9.616, 2.72, 0.0], [-5.77, 1.36, 1.923], [-1.923, 1.36, 1.923], [-17.309, 1.36, 1.923], [-13.462, 1.36, 1.923], [-9.616, 1.36, 1.923], [-3.846, 0.0, 1.923], [-19.232, 0.0, 1.923], [-15.386, 0.0, 1.923], [-11.539, 0.0, 1.923], [-7.693, 0.0, 1.923], [-3.846, 4.08, 3.846], [0.0, 4.08, 3.846], [-15.386, 4.08, 3.846], [-11.539, 4.08, 3.846], [-7.693, 4.08, 3.846], [-1.923, 2.72, 3.846], [-17.309, 2.72, 3.846], [-13.462, 2.72, 3.846], [-9.616, 2.72, 3.846], [-5.77, 2.72, 3.846], [-1.925, 1.346, 5.762], [-17.302, 1.333, 5.752], [-13.457, 1.364, 5.775], [-9.619, 1.383, 5.795], [-5.775, 1.366, 5.775], [0.001, -0.016, 5.771], [-15.376, -0.013, 5.773], [-11.538, 0.007, 5.78], [-7.699, 0.01, 5.774], [-3.85, 0.003, 5.767], [-19.223, 4.017, 7.667], [-5.771, 2.752, 7.687], [-3.846, 4.081, 7.688], [-15.388, 4.041, 7.682], [-9.629, 2.776, 7.716], [-1.929, 2.696, 7.688], [-7.695, 4.129, 7.724], [-17.301, 2.666, 7.678], [-13.454, 2.72, 7.704], [-11.545, 4.124, 7.732], [-7.705, 0.156, 9.589], [-17.306, 1.261, 9.575], [-5.751, 1.439, 9.641], [-19.21, 5.344, 9.589], [-1.878, 1.273, 9.575], [-3.832, 5.438, 9.62], [-15.393, 5.37, 9.612], [-9.635, 1.485, 9.679], [-13.5, 1.322, 9.602], [-11.54, 0.069, 9.66], [-17.298, 2.554, 11.506], [-5.805, 2.888, 11.536], [-7.741, 4.395, 11.563], [-19.178, 3.968, 11.502], [-9.62, 2.944, 11.563], [-3.701, 4.06, 11.541], [-15.441, 3.994, 11.519], [-1.804, 2.513, 11.542], [-11.66, 4.148, 11.572], [-13.493, 2.676, 11.499], [-5.612, 5.009, 13.416], [-3.894, 2.099, 13.426], [-17.226, 1.69, 13.71], [-18.95, 4.657, 13.713], [-15.701, 4.726, 13.732], [-8.097, 5.543, 13.735], [-9.282, 2.341, 13.777], [-6.52, 2.31, 13.715], [-3.063, 4.683, 13.762], [-1.351, 1.672, 13.749], [-13.307, 2.074, 13.757], [-12.188, 4.694, 13.804], [-1.401, 3.611, 15.481], [-7.762, 3.611, 15.564], [-17.322, 3.652, 15.533], [-14.079, 3.695, 15.583], [-10.868, 3.445, 15.639], [-15.646, 0.993, 15.617], [-18.954, 0.963, 15.555], [-9.391, 0.794, 15.831], [-4.651, 3.552, 15.626], [-2.982, 0.86, 15.72], [-6.202, 0.862, 15.759], [-12.434, 0.854, 15.754], [-17.292, 5.497, 16.213], [-18.974, 2.805, 16.2], [-1.307, 5.431, 16.241], [-2.974, 2.736, 16.31], [-15.708, 2.822, 16.248], [-9.266, 2.644, 16.429], [-4.586, 5.395, 16.409], [-7.766, 5.38, 16.492], [-6.237, 2.722, 16.445], [-12.543, 2.72, 16.354], [-14.105, 5.479, 16.315], [-10.948, 5.245, 16.426], [-1.333, 3.614, 17.49], [-17.365, 3.634, 17.503], [-15.747, 0.917, 17.563], [-14.152, 3.62, 17.576], [-7.754, 3.571, 17.629], [-18.961, 0.909, 17.52], [-10.941, 3.561, 17.644], [-9.346, 0.827, 17.763], [-4.572, 3.593, 17.653], [-2.948, 0.888, 17.674], [-6.169, 0.848, 17.738], [-12.544, 0.86, 17.706], [-17.359, 5.456, 18.181], [-18.964, 2.728, 18.206], [-1.315, 5.431, 18.222], [-2.924, 2.729, 18.272], [-9.339, 2.673, 18.35], [-15.778, 2.742, 18.24], [-4.543, 5.425, 18.355], [-7.747, 5.372, 18.412], [-6.156, 2.689, 18.381], [-12.569, 2.7, 18.304], [-10.958, 5.377, 18.382], [-14.178, 5.431, 18.288], [-14.194, 1.827, 18.947], [-12.595, 4.518, 18.978], [-17.374, 1.832, 18.91], [-15.794, 4.557, 18.922], [-1.314, 1.822, 18.931], [-18.944, 4.547, 18.903], [-4.512, 1.826, 19.018], [-2.901, 4.551, 18.972], [-7.745, 1.778, 19.035], [-6.122, 4.511, 19.035], [-10.966, 1.793, 19.014], [-9.356, 4.488, 19.029], [-17.373, 5.432, 20.171], [-15.782, 2.708, 20.205], [-1.323, 5.432, 20.2], [-18.965, 2.707, 20.181], [-4.505, 5.425, 20.3], [-2.91, 2.703, 20.243], [-7.723, 5.41, 20.351], [-6.11, 2.687, 20.328], [-10.946, 5.418, 20.322], [-9.339, 2.68, 20.316], [-14.173, 5.43, 20.242], [-12.559, 2.701, 20.27], [-18.961, 4.532, 20.89], [-17.375, 1.81, 20.89], [-2.902, 4.529, 20.942], [-1.316, 1.81, 20.917], [-6.101, 4.522, 20.97], [-4.498, 1.808, 20.972], [-9.34, 4.519, 20.97], [-7.719, 1.801, 20.972], [-12.566, 4.538, 20.933], [-10.954, 1.806, 20.962], [-15.776, 4.536, 20.893], [-14.176, 1.816, 20.906], [-15.779, 0.92, 21.59], [-14.184, 3.645, 21.596], [-18.959, 0.906, 21.621], [-17.372, 3.631, 21.603], [-2.894, 0.912, 21.653], [-1.308, 3.63, 21.64], [-6.106, 0.916, 21.654], [-4.492, 3.635, 21.657], [-9.344, 0.912, 21.645], [-7.72, 3.636, 21.647], [-12.581, 0.925, 21.616], [-10.967, 3.64, 21.636], [-18.973, 4.52, 22.889], [-17.385, 1.8, 22.876], [-2.905, 4.518, 22.925], [-1.325, 1.798, 22.908], [-6.103, 4.525, 22.945], [-4.499, 1.8, 22.94], [-9.336, 4.536, 22.939], [-7.718, 1.809, 22.942], [-12.561, 4.539, 22.902], [-10.948, 1.82, 22.93], [-15.787, 4.52, 22.873], [-14.177, 1.809, 22.878], [-1.319, 3.617, 23.632], [-18.967, 0.898, 23.615], [-4.504, 3.624, 23.628], [-2.912, 0.9, 23.633], [-7.728, 3.643, 23.617], [-6.115, 0.922, 23.62], [-10.958, 3.655, 23.61], [-9.34, 0.928, 23.611], [-14.174, 3.642, 23.57], [-12.568, 0.932, 23.584], [-17.378, 3.619, 23.594], [-15.78, 0.909, 23.567], [-17.367, 5.442, 24.281], [-15.774, 2.734, 24.239], [-1.315, 5.439, 24.337], [-18.961, 2.715, 24.331], [-4.516, 5.448, 24.326], [-2.908, 2.722, 24.331], [-7.727, 5.472, 24.259], [-6.118, 2.751, 24.284], [-10.957, 5.486, 24.259], [-9.344, 2.765, 24.271], [-14.175, 5.469, 24.219], [-12.569, 2.764, 24.246], [-1.315, 3.583, 25.613], [-18.979, 0.871, 25.593], [-4.499, 3.618, 25.601], [-2.89, 0.883, 25.616], [-7.721, 3.65, 25.567], [-6.085, 0.899, 25.583], [-10.914, 3.693, 25.561], [-9.344, 0.95, 25.56], [-14.17, 3.636, 25.517], [-12.551, 0.985, 25.538], [-17.393, 3.581, 25.562], [-15.79, 0.872, 25.524]]}}, {"contact_face": "(100)", "contact_strains_percent": [6.0, -4.5], "area_angstrom2": 83.7, "formula": "H80Nb51Si104", "electron_barrier_eV": 0.29, "hole_barrier_eV": 0.83, "interface_energy_J_per_m2": 1.14, "rough_electron_barriers_at_the_semiconductors_upper_and_lower_faces_from_the_field_in_its_middle_eV": [0.22, 0.35], "k_mesh": [4, 2, 1], "largest_force_eV_per_angstrom": 0.056, "relaxation_settled": true, "thickest_mixed_layer_angstrom": 1.8, "contact_atoms": 131, "contact_atoms_over_3.6_angstrom_from_the_semiconductors": 77, "structure_from_the_learned_potential": {"lattice_angstrom": [[3.846, 5.44, 0.0], [-11.539, 5.44, 0.0], [-3.098, 3.032, 38.122]], "species": ["Nb", "Nb", "Nb", "Nb", "Nb", "Nb", "Nb", "Nb", "H", "H", "H", "H", "H", "H", "H", "H", "H", "H", "H", "H", "H", "H", "H", "H", "Nb", "Nb", "Nb", "Nb", "Nb", "Nb", "Nb", "Nb", "Si", "Si", "Si", "Si", "Si", "Si", "Si", "Si", "Nb", "Si", "Si", "Si", "Si", "Si", "Si", "Si", "Si", "Si", "Si", "Si", "Si", "Si", "Si", "Si", "Si", "Si", "Si", "Si", "Si", "Si", "Si", "Si", "Si", "Si", "Si", "Si", "Si", "Si", "Si", "Si", "Si", "Si", "Si", "Si", "Si", "Si", "Si", "Si", "Si", "Si", "Si", "Si", "Si", "Si", "Si", "Si", "Si", "Si", "Si", "Si", "Si", "Si", "Si", "Si", "Si", "Si", "Si", "Si", "Si", "Si", "Si", "Si", "Si", "Si", "Si", "Si", "Si", "Si", "Si", "Si", "Si", "Si", "Si", "Si", "Si", "Si", "Si", "Si", "Si", "Si", "Si", "Si", "Si", "Si", "Si", "Si", "Si", "Nb", "Nb", "Si", "Si", "Si", "Si", "Si", "Si", "Si", "Si", "Nb", "Nb", "Nb", "Nb", "Nb", "Nb", "Nb", "Nb", "H", "H", "H", "H", "H", "H", "H", "H", "H", "H", "H", "H", "H", "H", "H", "H", "Nb", "Nb", "Nb", "Nb", "Nb", "Nb", "Nb", "Nb", "H", "H", "H", "H", "H", "H", "H", "H", "H", "H", "H", "H", "H", "H", "H", "H", "Nb", "Nb", "Nb", "Nb", "Nb", "Nb", "Nb", "Nb", "H", "H", "H", "H", "H", "H", "H", "H", "H", "H", "H", "H", "H", "H", "H", "H", "Nb", "Nb", "Nb", "Nb", "Nb", "Nb", "Nb", "Nb", "H", "H", "H", "H", "H", "H", "H", "H", "H", "H", "H", "H", "H", "H", "H", "H"], "cartesian_positions_angstrom": [[-4.109, 4.746, -15.74], [-2.183, 7.45, -15.734], [-1.698, 2.712, -15.706], [0.199, 5.374, -15.69], [-10.841, 6.045, -15.638], [-4.589, 9.426, -15.672], [-6.498, 6.774, -15.665], [-8.914, 8.775, -15.583], [-2.8, 1.406, -14.695], [-7.333, 5.298, -14.656], [-5.069, 3.381, -14.66], [-3.191, 6.133, -14.652], [-1.01, 6.446, -14.556], [-9.726, 4.868, -14.497], [-9.849, 7.37, -14.49], [-2.936, 3.704, -14.544], [-0.444, 1.757, -14.524], [-0.711, 3.981, -14.526], [-5.559, 8.126, -14.516], [-5.247, 5.791, -14.507], [-7.971, 10.121, -14.456], [-3.321, 8.493, -14.484], [1.401, 4.362, -14.438], [-7.709, 7.719, -14.396], [-2.008, 5.103, -13.454], [-8.626, 6.095, -13.416], [2.27, 5.949, -13.441], [-3.938, 2.378, -13.387], [-6.14, 4.41, -13.336], [-4.287, 7.141, -13.326], [0.534, 2.982, -13.187], [-6.761, 9.064, -13.134], [0.062, 5.389, -12.088], [-10.932, 5.978, -12.026], [-6.422, 6.741, -11.907], [-1.797, 2.779, -11.901], [-2.179, 7.52, -11.867], [-3.983, 4.66, -11.86], [-8.228, 4.0, -11.783], [-8.807, 7.811, -11.624], [2.298, 4.736, -11.096], [-1.86, 1.725, -9.705], [-1.994, 6.793, -9.627], [0.111, 5.655, -9.638], [-5.952, 6.488, -9.606], [-3.887, 5.361, -9.612], [-7.834, 5.074, -9.581], [0.132, 0.388, -9.502], [-9.341, 6.88, -9.5], [-5.88, 8.039, -7.767], [-7.618, 9.64, -7.724], [0.07, 4.18, -7.745], [-1.932, 8.11, -7.684], [-3.873, 4.056, -7.68], [-1.873, 2.836, -7.661], [2.015, 2.847, -7.657], [-7.776, 3.886, -7.626], [-5.827, 6.766, -5.779], [-1.92, 6.771, -5.759], [-9.582, 6.843, -5.777], [-1.885, 1.391, -5.784], [-7.731, 5.386, -5.785], [-3.872, 5.44, -5.773], [-11.496, 5.482, -5.756], [0.037, 5.463, -5.771], [-7.693, 4.08, -3.846], [-3.846, 4.08, -3.846], [-7.693, 9.519, -3.846], [0.0, 4.08, -3.846], [-5.77, 8.159, -3.846], [-5.77, 2.72, -3.846], [-9.616, 8.159, -3.846], [-1.923, 2.72, -3.846], [-5.77, 6.8, -1.923], [-1.923, 6.8, -1.923], [-9.616, 6.8, -1.923], [-1.923, 1.36, -1.923], [-7.693, 5.44, -1.923], [-3.846, 5.44, -1.923], [-11.539, 5.44, -1.923], [0.0, 5.44, -1.923], [-7.693, 4.08, 0.0], [-3.846, 4.08, 0.0], [-7.693, 9.519, 0.0], [0.0, 4.08, 0.0], [-5.77, 8.159, 0.0], [-5.77, 2.72, 0.0], [-9.616, 8.159, 0.0], [-1.923, 2.72, 0.0], [-5.77, 6.8, 1.923], [-1.923, 6.8, 1.923], [-9.616, 6.8, 1.923], [-1.923, 1.36, 1.923], [-7.693, 5.44, 1.923], [-3.846, 5.44, 1.923], [-11.539, 5.44, 1.923], [0.0, 5.44, 1.923], [-7.693, 4.08, 3.846], [-3.846, 4.08, 3.846], [-7.693, 9.519, 3.846], [0.0, 4.08, 3.846], [-5.77, 8.159, 3.846], [-5.77, 2.72, 3.846], [-9.616, 8.159, 3.846], [-1.923, 2.72, 3.846], [-5.744, 6.851, 5.786], [-1.929, 6.764, 5.746], [-9.612, 6.799, 5.781], [-1.958, 1.33, 5.789], [-7.657, 5.486, 5.759], [-3.864, 5.444, 5.733], [-11.55, 5.449, 5.776], [-0.021, 5.386, 5.801], [-3.857, 4.039, 7.614], [-5.732, 8.301, 7.658], [-0.061, 3.946, 7.689], [-5.801, 2.748, 7.627], [-7.705, 9.549, 7.71], [-9.603, 8.149, 7.711], [-7.646, 4.201, 7.735], [-1.996, 2.602, 7.788], [-3.871, 5.657, 9.276], [-1.766, 6.798, 9.514], [-0.07, 5.136, 9.681], [-7.568, 5.699, 9.616], [-5.646, 7.111, 9.642], [-9.628, 6.837, 9.662], [-7.67, 10.842, 9.669], [-2.026, 1.155, 9.727], [-5.608, 4.012, 10.326], [-2.414, 4.577, 11.104], [-2.545, 6.964, 11.737], [-5.162, 8.041, 11.879], [-7.555, 10.115, 11.92], [-9.486, 7.537, 11.915], [-7.026, 5.429, 12.022], [-0.088, 4.011, 12.06], [-2.209, 1.334, 12.08], [-4.275, 3.08, 12.18], [-4.636, 5.703, 13.155], [-9.248, 5.012, 13.325], [-7.31, 7.734, 13.33], [-6.78, 3.227, 13.403], [0.04, 1.589, 13.463], [-0.55, 6.293, 13.466], [1.949, 4.376, 13.487], [-2.218, 3.47, 13.642], [-3.835, 7.093, 14.442], [-5.967, 6.713, 14.47], [-5.651, 4.478, 14.489], [-6.3, 9.068, 14.495], [-8.227, 6.36, 14.498], [0.998, 2.977, 14.616], [-3.578, 4.685, 14.581], [2.914, 5.706, 14.64], [-1.751, 7.449, 14.606], [-3.388, 2.194, 14.667], [-1.43, 4.98, 14.684], [-8.397, 8.747, 14.668], [-8.057, 4.079, 14.633], [-10.307, 6.015, 14.683], [0.724, 5.356, 14.734], [-1.028, 2.512, 14.849], [-5.057, 8.069, 15.664], [-6.946, 5.397, 15.664], [-2.68, 6.053, 15.702], [-4.584, 3.339, 15.724], [-9.353, 7.39, 15.765], [-7.423, 10.095, 15.772], [-2.158, 1.238, 15.834], [-0.192, 3.982, 15.844], [-7.925, 4.007, 16.751], [-10.328, 6.042, 16.839], [-1.196, 2.624, 16.889], [-3.592, 4.674, 16.803], [-5.984, 6.712, 16.774], [-8.408, 8.758, 16.848], [0.712, 5.364, 16.91], [-1.685, 7.39, 16.796], [-5.784, 4.372, 16.874], [-8.138, 6.355, 16.896], [1.016, 2.951, 16.974], [-1.483, 5.028, 16.922], [-3.868, 7.078, 16.875], [-6.202, 9.075, 16.899], [2.937, 5.68, 16.966], [-3.405, 2.296, 16.931], [-7.181, 7.728, 17.944], [1.941, 4.345, 18.008], [-0.518, 6.384, 17.988], [-2.883, 8.428, 17.92], [-9.109, 5.011, 17.939], [0.019, 1.62, 18.007], [-2.424, 3.653, 17.983], [-4.794, 5.696, 17.938], [-8.161, 6.38, 19.032], [0.955, 2.998, 19.088], [-1.444, 4.996, 19.076], [-3.811, 7.046, 19.029], [-6.237, 9.101, 19.036], [2.872, 5.725, 19.087], [-3.386, 2.291, 19.075], [-5.746, 4.324, 19.031], [-5.985, 6.709, 19.109], [-8.369, 8.754, 19.128], [0.694, 5.356, 19.166], [-1.707, 7.423, 19.146], [-7.913, 3.994, 19.106], [-10.292, 6.034, 19.132], [-1.216, 2.633, 19.168], [-3.614, 4.686, 19.151], [-7.439, 10.137, 20.208], [-2.196, 1.281, 20.254], [-4.569, 3.32, 20.251], [-6.954, 5.354, 20.188], [-9.354, 7.417, 20.209], [-0.253, 3.994, 20.27], [-2.623, 6.034, 20.239], [-5.024, 8.075, 20.188], [-8.426, 8.796, 21.253], [0.698, 5.361, 21.319], [-1.653, 7.375, 21.316], [-7.92, 4.004, 21.243], [-10.329, 6.066, 21.244], [-1.21, 2.61, 21.309], [-3.581, 4.678, 21.301], [-6.01, 6.725, 21.233], [-6.221, 9.114, 21.316], [2.884, 5.707, 21.361], [-3.388, 2.287, 21.422], [-5.779, 4.351, 21.366], [-8.145, 6.388, 21.324], [0.981, 2.974, 21.386], [-1.445, 5.021, 21.426], [-3.832, 7.06, 21.342]]}, "structure_relaxed_in_r2scan": {"lattice_angstrom": [[3.846, 5.44, 0.0], [-11.539, 5.44, 0.0], [-3.093, 3.049, 38.105]], "species": ["Nb", "Nb", "Nb", "Nb", "Nb", "Nb", "Nb", "Nb", "H", "H", "H", "H", "H", "H", "H", "H", "H", "H", "H", "H", "H", "H", "H", "H", "Nb", "Nb", "Nb", "Nb", "Nb", "Nb", "Nb", "Nb", "Si", "Si", "Si", "Si", "Si", "Si", "Si", "Si", "Nb", "Si", "Si", "Si", "Si", "Si", "Si", "Si", "Si", "Si", "Si", "Si", "Si", "Si", "Si", "Si", "Si", "Si", "Si", "Si", "Si", "Si", "Si", "Si", "Si", "Si", "Si", "Si", "Si", "Si", "Si", "Si", "Si", "Si", "Si", "Si", "Si", "Si", "Si", "Si", "Si", "Si", "Si", "Si", "Si", "Si", "Si", "Si", "Si", "Si", "Si", "Si", "Si", "Si", "Si", "Si", "Si", "Si", "Si", "Si", "Si", "Si", "Si", "Si", "Si", "Si", "Si", "Si", "Si", "Si", "Si", "Si", "Si", "Si", "Si", "Si", "Si", "Si", "Si", "Si", "Si", "Si", "Si", "Si", "Si", "Si", "Si", "Si", "Si", "Nb", "Nb", "Si", "Si", "Si", "Si", "Si", "Si", "Si", "Si", "Nb", "Nb", "Nb", "Nb", "Nb", "Nb", "Nb", "Nb", "H", "H", "H", "H", "H", "H", "H", "H", "H", "H", "H", "H", "H", "H", "H", "H", "Nb", "Nb", "Nb", "Nb", "Nb", "Nb", "Nb", "Nb", "H", "H", "H", "H", "H", "H", "H", "H", "H", "H", "H", "H", "H", "H", "H", "H", "Nb", "Nb", "Nb", "Nb", "Nb", "Nb", "Nb", "Nb", "H", "H", "H", "H", "H", "H", "H", "H", "H", "H", "H", "H", "H", "H", "H", "H", "Nb", "Nb", "Nb", "Nb", "Nb", "Nb", "Nb", "Nb", "H", "H", "H", "H", "H", "H", "H", "H", "H", "H", "H", "H", "H", "H", "H", "H"], "cartesian_positions_angstrom": [[-4.087, 4.725, -15.685], [-2.198, 7.439, -15.684], [-1.688, 2.679, -15.596], [0.2, 5.331, -15.581], [-10.819, 6.056, -15.581], [-4.588, 9.431, -15.574], [-6.498, 6.775, -15.588], [-8.909, 8.76, -15.547], [-2.768, 1.357, -14.59], [-7.355, 5.326, -14.576], [-5.074, 3.384, -14.615], [-3.18, 6.132, -14.557], [-1.037, 6.408, -14.497], [-9.713, 4.883, -14.414], [-9.852, 7.378, -14.428], [-2.934, 3.676, -14.485], [-0.429, 1.737, -14.408], [-0.716, 3.953, -14.455], [-5.546, 8.137, -14.442], [-5.224, 5.806, -14.446], [-7.986, 10.127, -14.408], [-3.326, 8.492, -14.416], [1.45, 4.383, -14.378], [-7.731, 7.709, -14.345], [-2.007, 5.044, -13.424], [-8.644, 6.15, -13.391], [2.298, 5.924, -13.313], [-3.942, 2.343, -13.39], [-6.119, 4.437, -13.338], [-4.282, 7.176, -13.291], [0.56, 3.004, -13.172], [-6.794, 9.038, -13.178], [0.067, 5.389, -12.052], [-10.892, 5.926, -11.97], [-6.464, 6.737, -11.933], [-1.828, 2.771, -11.874], [-2.182, 7.556, -11.836], [-3.964, 4.592, -11.812], [-8.201, 4.03, -11.762], [-8.861, 7.775, -11.524], [2.289, 4.699, -11.0], [-1.861, 1.746, -9.724], [-1.992, 6.803, -9.611], [0.102, 5.667, -9.616], [-5.946, 6.496, -9.633], [-3.878, 5.358, -9.594], [-7.805, 5.039, -9.576], [0.16, 0.43, -9.492], [-9.302, 6.86, -9.41], [-5.888, 8.031, -7.778], [-7.63, 9.631, -7.746], [0.059, 4.17, -7.738], [-1.936, 8.108, -7.663], [-3.877, 4.054, -7.663], [-1.883, 2.821, -7.657], [2.003, 2.847, -7.609], [-7.779, 3.875, -7.611], [-5.836, 6.768, -5.784], [-1.92, 6.767, -5.753], [-9.587, 6.834, -5.754], [-1.886, 1.384, -5.781], [-7.736, 5.381, -5.782], [-3.876, 5.443, -5.77], [-11.5, 5.475, -5.772], [0.032, 5.461, -5.768], [-7.693, 4.08, -3.846], [-3.846, 4.08, -3.846], [-7.693, 9.519, -3.846], [0.0, 4.08, -3.846], [-5.77, 8.159, -3.846], [-5.77, 2.72, -3.846], [-9.616, 8.159, -3.846], [-1.923, 2.72, -3.846], [-5.77, 6.8, -1.923], [-1.923, 6.8, -1.923], [-9.616, 6.8, -1.923], [-1.923, 1.36, -1.923], [-7.693, 5.44, -1.923], [-3.846, 5.44, -1.923], [-11.539, 5.44, -1.923], [0.0, 5.44, -1.923], [-7.693, 4.08, 0.0], [-3.846, 4.08, 0.0], [-7.693, 9.519, 0.0], [0.0, 4.08, 0.0], [-5.77, 8.159, 0.0], [-5.77, 2.72, 0.0], [-9.616, 8.159, 0.0], [-1.923, 2.72, 0.0], [-5.77, 6.8, 1.923], [-1.923, 6.8, 1.923], [-9.616, 6.8, 1.923], [-1.923, 1.36, 1.923], [-7.693, 5.44, 1.923], [-3.846, 5.44, 1.923], [-11.539, 5.44, 1.923], [0.0, 5.44, 1.923], [-7.693, 4.08, 3.846], [-3.846, 4.08, 3.846], [-7.693, 9.519, 3.846], [0.0, 4.08, 3.846], [-5.77, 8.159, 3.846], [-5.77, 2.72, 3.846], [-9.616, 8.159, 3.846], [-1.923, 2.72, 3.846], [-5.755, 6.85, 5.796], [-1.932, 6.771, 5.731], [-9.616, 6.801, 5.78], [-1.952, 1.331, 5.789], [-7.668, 5.472, 5.786], [-3.871, 5.452, 5.72], [-11.547, 5.441, 5.78], [-0.024, 5.396, 5.793], [-3.858, 4.041, 7.582], [-5.73, 8.262, 7.702], [-0.059, 3.979, 7.693], [-5.805, 2.749, 7.594], [-7.695, 9.537, 7.708], [-9.612, 8.167, 7.693], [-7.66, 4.195, 7.784], [-1.986, 2.619, 7.773], [-3.894, 5.661, 9.239], [-1.846, 6.827, 9.494], [-0.092, 5.188, 9.685], [-7.632, 5.722, 9.688], [-5.692, 7.111, 9.742], [-9.677, 6.868, 9.642], [-7.694, 10.847, 9.653], [-2.046, 1.19, 9.724], [-5.604, 4.071, 10.326], [-2.417, 4.548, 11.045], [-2.512, 6.895, 11.743], [-5.153, 8.048, 11.904], [-7.525, 10.129, 11.901], [-9.598, 7.685, 11.854], [-7.059, 5.404, 12.049], [-0.039, 3.947, 11.992], [-2.146, 1.442, 12.071], [-4.259, 3.057, 12.107], [-4.679, 5.694, 13.15], [-9.252, 4.958, 13.348], [-7.341, 7.706, 13.336], [-6.736, 3.193, 13.355], [0.053, 1.574, 13.509], [-0.494, 6.282, 13.451], [1.966, 4.424, 13.466], [-2.218, 3.558, 13.566], [-3.812, 7.09, 14.407], [-5.98, 6.704, 14.432], [-5.661, 4.458, 14.429], [-6.304, 9.03, 14.468], [-8.238, 6.349, 14.446], [1.024, 2.996, 14.574], [-3.549, 4.732, 14.53], [2.924, 5.695, 14.62], [-1.696, 7.458, 14.556], [-3.349, 2.23, 14.596], [-1.399, 5.0, 14.641], [-8.407, 8.754, 14.623], [-8.012, 4.033, 14.575], [-10.294, 5.984, 14.661], [0.763, 5.363, 14.69], [-1.044, 2.568, 14.77], [-5.051, 8.055, 15.627], [-6.948, 5.398, 15.597], [-2.629, 6.078, 15.685], [-4.551, 3.359, 15.667], [-9.329, 7.379, 15.734], [-7.413, 10.085, 15.748], [-2.146, 1.254, 15.772], [-0.168, 4.004, 15.797], [-7.91, 4.003, 16.708], [-10.307, 6.03, 16.81], [-1.181, 2.64, 16.85], [-3.586, 4.706, 16.745], [-5.98, 6.708, 16.718], [-8.399, 8.754, 16.803], [0.728, 5.386, 16.856], [-1.648, 7.43, 16.749], [-5.76, 4.399, 16.804], [-8.127, 6.339, 16.848], [1.016, 2.941, 16.918], [-1.44, 5.05, 16.88], [-3.837, 7.103, 16.826], [-6.192, 9.061, 16.858], [2.934, 5.676, 16.908], [-3.377, 2.318, 16.871], [-7.175, 7.728, 17.925], [1.936, 4.342, 17.971], [-0.493, 6.406, 17.974], [-2.847, 8.452, 17.906], [-9.085, 4.996, 17.936], [0.02, 1.613, 17.986], [-2.414, 3.678, 17.954], [-4.778, 5.729, 17.918], [-8.148, 6.376, 19.046], [0.96, 2.994, 19.094], [-1.429, 5.015, 19.073], [-3.798, 7.074, 19.047], [-6.226, 9.094, 19.063], [2.877, 5.718, 19.094], [-3.363, 2.322, 19.069], [-5.718, 4.348, 19.038], [-5.976, 6.721, 19.114], [-8.375, 8.75, 19.12], [0.708, 5.358, 19.153], [-1.678, 7.444, 19.149], [-7.895, 3.985, 19.117], [-10.296, 6.016, 19.126], [-1.209, 2.643, 19.146], [-3.6, 4.709, 19.14], [-7.444, 10.13, 20.248], [-2.182, 1.291, 20.262], [-4.54, 3.334, 20.27], [-6.937, 5.344, 20.216], [-9.361, 7.401, 20.232], [-0.255, 3.993, 20.285], [-2.608, 6.047, 20.252], [-5.005, 8.078, 20.247], [-8.424, 8.794, 21.319], [0.719, 5.366, 21.362], [-1.654, 7.392, 21.37], [-7.903, 3.999, 21.323], [-10.342, 6.079, 21.307], [-1.198, 2.615, 21.363], [-3.571, 4.696, 21.36], [-5.988, 6.706, 21.305], [-6.221, 9.114, 21.37], [2.883, 5.725, 21.421], [-3.358, 2.301, 21.473], [-5.764, 4.338, 21.423], [-8.136, 6.385, 21.368], [0.985, 2.984, 21.426], [-1.432, 5.033, 21.466], [-3.817, 7.046, 21.414]]}}, {"contact_face": "(111)", "contact_strains_percent": [-0.3, -2.3], "area_angstrom2": 104.6, "formula": "H111Nb63Si140", "electron_barrier_eV": 0.35, "hole_barrier_eV": 0.77, "interface_energy_J_per_m2": 1.01, "k_mesh": [4, 2, 1], "largest_force_eV_per_angstrom": 0.098, "relaxation_settled": true, "thickest_mixed_layer_angstrom": 0.4, "contact_atoms": 174, "contact_atoms_over_3.6_angstrom_from_the_semiconductors": 110, "structure_from_the_learned_potential": {"lattice_angstrom": [[-7.693, 5.44, 0.0], [-3.846, -10.879, 0.0], [-0.943, 2.307, 40.256]], "species": ["H", "H", "H", "H", "H", "H", "H", "H", "H", "H", "H", "H", "H", "H", "H", "H", "H", "H", "H", "H", "H", "H", "H", "H", "Nb", "Nb", "Nb", "Nb", "H", "Nb", "Nb", "Nb", "Nb", "Nb", "H", "Nb", "Nb", "Nb", "H", "H", "H", "H", "H", "H", "H", "Si", "Si", "Si", "Si", "Si", "Si", "Si", "Si", "Nb", "Si", "Si", "Si", "Si", "Si", "Si", "Si", "Si", "Si", "Si", "Si", "Si", "Si", "Si", "Si", "Si", "Si", "Si", "Si", "Si", "Si", "Si", "Si", "Si", "Si", "Si", "Si", "Si", "Si", "Si", "Si", "Si", "Si", "Si", "Si", "Si", "Si", "Si", "Si", "Si", "Si", "Si", "Si", "Si", "Si", "Si", "Si", "Si", "Si", "Si", "Si", "Si", "Si", "Si", "Si", "Si", "Si", "Si", "Si", "Si", "Si", "Si", "Si", "Si", "Si", "Si", "Si", "Si", "Si", "Si", "Si", "Si", "Si", "Si", "Si", "Si", "Si", "Si", "Si", "Si", "Si", "Si", "Si", "Si", "Si", "Si", "Si", "Si", "Si", "Si", "Si", "Si", "Si", "Si", "Si", "Si", "Si", "Si", "Si", "Si", "Si", "Si", "Si", "Si", "Si", "Si", "Si", "Si", "Si", "Si", "Si", "Si", "Si", "Si", "Si", "Si", "Si", "Si", "Si", "Si", "Si", "Si", "Si", "Si", "Nb", "Si", "Si", "Si", "Nb", "Si", "Si", "Si", "Si", "Si", "H", "H", "H", "H", "Nb", "Nb", "Nb", "H", "Nb", "Nb", "Nb", "H", "Nb", "Nb", "Nb", "Nb", "Nb", "Nb", "H", "H", "H", "H", "H", "H", "H", "H", "H", "H", "H", "H", "H", "H", "H", "H", "H", "H", "H", "H", "H", "H", "H", "H", "Nb", "Nb", "Nb", "Nb", "Nb", "Nb", "Nb", "Nb", "Nb", "Nb", "Nb", "Nb", "H", "H", "H", "H", "H", "H", "H", "H", "H", "H", "H", "H", "H", "H", "H", "H", "H", "H", "H", "H", "H", "H", "H", "H", "Nb", "Nb", "Nb", "Nb", "Nb", "Nb", "Nb", "Nb", "Nb", "Nb", "Nb", "Nb", "H", "H", "H", "H", "H", "H", "H", "H", "H", "H", "H", "H", "H", "H", "H", "H", "H", "H", "H", "H", "H", "H", "H", "H", "Nb", "Nb", "Nb", "Nb", "Nb", "Nb", "Nb", "Nb", "Nb", "Nb", "Nb", "Nb"], "cartesian_positions_angstrom": [[-3.122, -5.721, -15.921], [-5.665, -3.939, -15.923], [-5.022, 2.41, -15.878], [-8.233, -2.114, -15.83], [-7.57, 4.218, -15.842], [-2.806, -2.58, -15.85], [-2.458, 0.592, -15.81], [-8.557, -5.284, -15.856], [-3.418, -8.914, -15.786], [-5.997, -7.102, -15.756], [-7.929, 1.051, -15.703], [-5.352, -0.766, -15.692], [-3.865, -4.024, -14.734], [-9.301, -3.67, -14.569], [-9.604, -6.737, -14.604], [-4.264, -7.334, -14.55], [-6.975, -8.592, -14.535], [-6.453, -2.158, -14.551], [-8.998, -0.448, -14.498], [-6.694, -5.495, -14.56], [-0.539, 0.403, -14.508], [-8.584, 2.648, -14.486], [-3.517, -0.866, -14.506], [-6.114, 0.935, -14.437], [-3.263, -5.731, -13.95], [-5.004, 2.539, -13.899], [-5.698, -3.873, -13.926], [-8.259, -2.155, -13.829], [-4.622, -2.358, -13.91], [-2.349, 0.626, -13.824], [-2.754, -2.604, -13.82], [-8.498, -5.336, -13.856], [-7.506, 4.16, -13.819], [-3.42, -8.951, -13.754], [-10.107, -1.913, -13.7], [-6.005, -7.133, -13.656], [-7.897, 1.002, -13.598], [-5.415, -0.727, -13.558], [-1.649, -1.11, -13.37], [-4.251, 0.862, -13.303], [-2.101, -4.38, -13.238], [-5.087, -5.522, -13.157], [-7.46, -3.851, -13.123], [-10.324, -5.193, -13.122], [-3.977, -3.958, -12.923], [-5.185, -8.825, -11.809], [-7.821, -6.774, -11.791], [-6.45, 2.305, -11.773], [-7.551, -0.875, -11.7], [-9.604, -2.74, -11.599], [-3.705, -1.293, -11.632], [-3.812, -6.824, -11.617], [-5.825, -2.561, -11.627], [-3.854, 1.493, -11.568], [-1.626, -2.799, -11.474], [-7.687, 4.191, -11.246], [-7.715, -5.477, -9.756], [-5.829, -4.033, -9.733], [-3.922, -5.435, -9.691], [-9.533, -4.023, -9.633], [-1.951, -4.144, -9.602], [-5.75, 1.352, -9.63], [-7.684, 0.002, -9.552], [-5.755, -9.48, -9.553], [-3.762, -0.122, -9.552], [-11.479, -5.314, -9.45], [-5.794, -2.765, -7.722], [-7.689, -6.748, -7.75], [-1.902, -2.748, -7.698], [-5.74, 2.74, -7.722], [-3.844, -6.764, -7.728], [-9.601, -2.688, -7.699], [-7.673, -1.369, -7.667], [-5.773, -8.093, -7.671], [-7.677, 4.078, -7.645], [-3.851, -1.435, -7.639], [-5.768, -4.091, -5.774], [-5.758, 1.376, -5.787], [-1.914, -4.085, -5.763], [-5.768, -9.512, -5.778], [-9.62, -4.066, -5.779], [-3.848, 0.008, -5.767], [-7.701, -5.435, -5.785], [0.002, 0.007, -5.746], [-3.84, -5.44, -5.776], [-7.676, 0.008, -5.762], [-3.846, -1.36, -3.846], [-7.693, -6.8, -3.846], [-7.693, 4.08, -3.846], [-3.846, -6.8, -3.846], [-7.693, -1.36, -3.846], [-5.77, -8.159, -3.846], [-5.77, -2.72, -3.846], [-9.616, -2.72, -3.846], [-1.923, -2.72, -3.846], [-5.77, 2.72, -3.846], [-5.77, -9.519, -1.923], [-5.77, -4.08, -1.923], [-9.616, -4.08, -1.923], [-1.923, -4.08, -1.923], [-5.77, 1.36, -1.923], [-3.846, -5.44, -1.923], [-3.846, 0.0, -1.923], [-7.693, 0.0, -1.923], [0.0, 0.0, -1.923], [-7.693, -5.44, -1.923], [-3.846, -6.8, 0.0], [-3.846, -1.36, 0.0], [-7.693, -1.36, 0.0], [-7.693, 4.08, 0.0], [-7.693, -6.8, 0.0], [-1.923, -2.72, 0.0], [-5.77, -8.159, 0.0], [-5.77, 2.72, 0.0], [-9.616, -2.72, 0.0], [-5.77, -2.72, 0.0], [-1.923, -4.08, 1.923], [-5.77, -9.519, 1.923], [-5.77, 1.36, 1.923], [-9.616, -4.08, 1.923], [-5.77, -4.08, 1.923], [0.0, 0.0, 1.923], [-3.846, -5.44, 1.923], [-7.693, -5.44, 1.923], [-7.693, 0.0, 1.923], [-3.846, 0.0, 1.923], [-7.693, 4.08, 3.846], [-3.846, -6.8, 3.846], [-7.693, -6.8, 3.846], [-7.693, -1.36, 3.846], [-3.846, -1.36, 3.846], [-9.616, -2.72, 3.846], [-1.923, -2.72, 3.846], [-5.77, -2.72, 3.846], [-5.77, 2.72, 3.846], [-5.77, -8.159, 3.846], [-9.622, -4.084, 5.759], [-1.931, -4.082, 5.779], [-5.774, -4.082, 5.766], [-5.771, 1.355, 5.769], [-5.765, -9.519, 5.779], [-7.697, 0.004, 5.767], [-0.004, -0.009, 5.773], [-3.845, 0.001, 5.773], [-7.699, -5.441, 5.766], [-3.852, -5.442, 5.779], [-9.619, -2.712, 7.666], [-7.701, -6.813, 7.678], [-7.704, 4.052, 7.687], [-5.783, -2.713, 7.683], [-3.847, -1.371, 7.694], [-5.769, -8.15, 7.705], [-7.705, -1.352, 7.69], [-5.775, 2.698, 7.701], [-3.845, -6.784, 7.72], [-1.935, -2.74, 7.722], [-9.622, -4.11, 9.543], [-5.787, -4.13, 9.563], [-11.541, -5.417, 9.562], [-3.835, 0.03, 9.594], [-7.713, -5.482, 9.611], [-7.722, 0.003, 9.623], [-5.756, -9.507, 9.637], [-5.792, 1.344, 9.64], [-1.932, -4.072, 9.682], [-3.849, -5.459, 9.688], [-5.75, -2.752, 11.45], [-9.742, -2.786, 11.449], [-7.84, -1.409, 11.498], [-3.874, -1.307, 11.51], [-7.63, 4.199, 11.51], [-7.686, -6.868, 11.519], [-5.808, 2.732, 11.53], [-5.778, -8.214, 11.608], [-1.79, -2.687, 11.614], [-3.887, -6.8, 11.636], [-7.718, -5.49, 13.396], [-9.517, -4.034, 13.408], [-6.172, -1.094, 13.472], [-5.983, -3.88, 13.483], [-6.21, 1.562, 13.541], [-3.324, -5.489, 13.581], [-3.473, -2.914, 13.598], [-3.7, -0.213, 13.625], [-6.032, -9.316, 13.7], [-7.498, 5.069, 13.702], [-8.732, -1.108, 13.834], [-8.554, 2.158, 13.888], [-5.038, 3.258, 15.071], [-3.633, -8.24, 15.14], [-6.013, -6.476, 15.157], [-2.959, -2.072, 15.28], [-7.685, -2.952, 15.36], [-1.758, -0.457, 15.442], [-4.403, 1.44, 15.523], [-8.639, -4.62, 15.597], [-6.93, 3.279, 15.627], [-4.921, -4.853, 15.692], [-7.375, 0.242, 15.673], [-5.819, -3.173, 15.755], [-10.505, -4.475, 15.811], [-2.583, -6.683, 15.861], [-4.76, -1.612, 15.87], [-5.434, -8.186, 15.906], [-7.804, -6.254, 15.907], [-2.152, -3.636, 16.015], [-6.676, -1.458, 16.417], [-3.579, -0.13, 16.443], [-6.765, -4.718, 16.486], [-9.438, -2.918, 16.466], [-6.179, 1.623, 16.462], [-1.027, -2.045, 16.498], [-4.683, -9.906, 16.469], [-9.716, -6.152, 16.506], [-4.409, -6.569, 16.567], [-7.258, -8.04, 16.553], [-9.084, 0.119, 16.592], [-4.002, -3.369, 16.59], [-7.626, -3.069, 17.616], [-1.827, -0.364, 17.672], [-4.4, 1.478, 17.7], [-6.953, 3.282, 17.72], [-5.051, -4.867, 17.768], [-7.323, 0.142, 17.735], [-10.5, -4.455, 17.804], [-2.507, -6.704, 17.865], [-4.744, -1.693, 17.836], [-5.374, -8.042, 17.881], [-7.919, -6.259, 17.878], [-2.165, -3.509, 17.974], [-4.326, -6.533, 18.521], [-6.878, -4.731, 18.448], [-7.206, -7.936, 18.507], [-3.649, -0.181, 18.418], [-4.017, -3.369, 18.517], [-9.446, -2.955, 18.429], [-9.754, -6.116, 18.452], [-6.224, 1.606, 18.42], [-6.597, -1.543, 18.387], [-4.632, -9.743, 18.436], [-1.075, -1.998, 18.458], [-9.117, 0.227, 18.528], [-8.39, -1.47, 19.128], [-3.251, -5.038, 19.203], [-3.574, -8.239, 19.157], [-7.715, 4.931, 19.148], [-8.038, 1.755, 19.166], [-5.861, -3.204, 19.109], [-6.162, -6.408, 19.175], [-2.59, 1.279, 19.15], [-2.917, -1.858, 19.146], [-8.701, -4.616, 19.132], [-5.185, 3.092, 19.165], [-5.491, -0.078, 19.097], [-4.333, -6.553, 20.485], [-6.906, -4.761, 20.428], [-7.224, -7.922, 20.47], [-3.684, -0.216, 20.408], [-3.996, -3.375, 20.476], [-9.47, -2.943, 20.414], [-9.782, -6.126, 20.434], [-6.265, 1.604, 20.414], [-6.578, -1.573, 20.378], [-4.647, -9.737, 20.426], [-1.114, -2.034, 20.444], [-9.138, 0.253, 20.487], [-6.169, -6.42, 21.124], [-8.728, -4.616, 21.087], [-5.211, 3.082, 21.132], [-5.52, -0.069, 21.052], [-5.846, -3.251, 21.07], [-3.596, -8.236, 21.112], [-7.76, 4.902, 21.118], [-8.07, 1.749, 21.129], [-8.4, -1.444, 21.092], [-2.631, 1.278, 21.12], [-2.931, -1.872, 21.102], [-3.273, -5.051, 21.153], [-2.525, -6.739, 21.786], [-5.105, -4.914, 21.798], [-5.419, -8.102, 21.815], [-1.884, -0.384, 21.822], [-2.205, -3.548, 21.823], [-7.666, -3.12, 21.76], [-7.999, -6.292, 21.801], [-4.458, 1.408, 21.8], [-4.774, -1.747, 21.701], [-10.548, -4.479, 21.763], [-7.021, 3.241, 21.844], [-7.336, 0.054, 21.776], [-6.156, -6.449, 23.097], [-8.72, -4.647, 23.054], [-5.228, 3.092, 23.104], [-5.538, -0.06, 23.035], [-5.859, -3.28, 23.031], [-3.602, -8.237, 23.075], [-7.777, 4.875, 23.092], [-8.101, 1.729, 23.11], [-8.412, -1.448, 23.05], [-2.646, 1.266, 23.089], [-2.942, -1.904, 23.071], [-3.292, -5.055, 23.102], [-7.974, -6.303, 23.783], [-10.552, -4.478, 23.721], [-7.052, 3.213, 23.831], [-7.36, 0.053, 23.754], [-7.682, -3.137, 23.743], [-5.414, -8.122, 23.788], [-1.906, -0.404, 23.812], [-2.227, -3.572, 23.804], [-2.546, -6.733, 23.752], [-4.479, 1.42, 23.781], [-4.798, -1.754, 23.657], [-5.124, -4.941, 23.774]]}, "structure_relaxed_in_r2scan": {"lattice_angstrom": [[-7.693, 5.44, 0.0], [-3.846, -10.879, 0.0], [-0.906, 2.328, 40.181]], "species": ["H", "H", "H", "H", "H", "H", "H", "H", "H", "H", "H", "H", "H", "H", "H", "H", "H", "H", "H", "H", "H", "H", "H", "H", "Nb", "Nb", "Nb", "Nb", "H", "Nb", "Nb", "Nb", "Nb", "Nb", "H", "Nb", "Nb", "Nb", "H", "H", "H", "H", "H", "H", "H", "Si", "Si", "Si", "Si", "Si", "Si", "Si", "Si", "Nb", "Si", "Si", "Si", "Si", "Si", "Si", "Si", "Si", "Si", "Si", "Si", "Si", "Si", "Si", "Si", "Si", "Si", "Si", "Si", "Si", "Si", "Si", "Si", "Si", "Si", "Si", "Si", "Si", "Si", "Si", "Si", "Si", "Si", "Si", "Si", "Si", "Si", "Si", "Si", "Si", "Si", "Si", "Si", "Si", "Si", "Si", "Si", "Si", "Si", "Si", "Si", "Si", "Si", "Si", "Si", "Si", "Si", "Si", "Si", "Si", "Si", "Si", "Si", "Si", "Si", "Si", "Si", "Si", "Si", "Si", "Si", "Si", "Si", "Si", "Si", "Si", "Si", "Si", "Si", "Si", "Si", "Si", "Si", "Si", "Si", "Si", "Si", "Si", "Si", "Si", "Si", "Si", "Si", "Si", "Si", "Si", "Si", "Si", "Si", "Si", "Si", "Si", "Si", "Si", "Si", "Si", "Si", "Si", "Si", "Si", "Si", "Si", "Si", "Si", "Si", "Si", "Si", "Si", "Si", "Si", "Si", "Si", "Si", "Si", "Nb", "Si", "Si", "Si", "Nb", "Si", "Si", "Si", "Si", "Si", "H", "H", "H", "H", "Nb", "Nb", "Nb", "H", "Nb", "Nb", "Nb", "H", "Nb", "Nb", "Nb", "Nb", "Nb", "Nb", "H", "H", "H", "H", "H", "H", "H", "H", "H", "H", "H", "H", "H", "H", "H", "H", "H", "H", "H", "H", "H", "H", "H", "H", "Nb", "Nb", "Nb", "Nb", "Nb", "Nb", "Nb", "Nb", "Nb", "Nb", "Nb", "Nb", "H", "H", "H", "H", "H", "H", "H", "H", "H", "H", "H", "H", "H", "H", "H", "H", "H", "H", "H", "H", "H", "H", "H", "H", "Nb", "Nb", "Nb", "Nb", "Nb", "Nb", "Nb", "Nb", "Nb", "Nb", "Nb", "Nb", "H", "H", "H", "H", "H", "H", "H", "H", "H", "H", "H", "H", "H", "H", "H", "H", "H", "H", "H", "H", "H", "H", "H", "H", "Nb", "Nb", "Nb", "Nb", "Nb", "Nb", "Nb", "Nb", "Nb", "Nb", "Nb", "Nb"], "cartesian_positions_angstrom": [[-3.119, -5.731, -15.87], [-5.685, -3.936, -15.868], [-5.045, 2.408, -15.84], [-8.253, -2.126, -15.819], [-7.599, 4.216, -15.824], [-2.808, -2.587, -15.833], [-2.468, 0.583, -15.776], [-8.569, -5.31, -15.789], [-3.438, -8.914, -15.75], [-6.016, -7.103, -15.698], [-7.923, 1.033, -15.647], [-5.356, -0.778, -15.65], [-3.866, -4.054, -14.684], [-9.339, -3.684, -14.533], [-9.602, -6.729, -14.546], [-4.274, -7.285, -14.48], [-7.005, -8.586, -14.5], [-6.476, -2.204, -14.472], [-9.015, -0.44, -14.472], [-6.739, -5.47, -14.498], [-0.59, 0.441, -14.462], [-8.583, 2.641, -14.456], [-3.536, -0.877, -14.487], [-6.137, 0.898, -14.398], [-3.248, -5.717, -13.905], [-5.036, 2.516, -13.901], [-5.68, -3.9, -13.88], [-8.299, -2.176, -13.877], [-4.628, -2.399, -13.91], [-2.413, 0.61, -13.798], [-2.775, -2.596, -13.85], [-8.532, -5.311, -13.817], [-7.543, 4.182, -13.822], [-3.456, -8.924, -13.777], [-10.12, -1.901, -13.53], [-6.039, -7.12, -13.66], [-7.943, 0.988, -13.617], [-5.456, -0.788, -13.526], [-1.674, -1.092, -13.31], [-4.319, 0.826, -13.293], [-2.107, -4.366, -13.158], [-5.085, -5.557, -13.117], [-7.458, -3.816, -13.104], [-10.381, -5.182, -13.095], [-4.004, -4.033, -12.848], [-5.23, -8.822, -11.804], [-7.861, -6.784, -11.78], [-6.488, 2.276, -11.755], [-7.555, -0.907, -11.735], [-9.569, -2.749, -11.564], [-3.681, -1.294, -11.614], [-3.798, -6.849, -11.596], [-5.728, -2.592, -11.568], [-3.887, 1.466, -11.568], [-1.565, -2.859, -11.514], [-7.668, 4.171, -11.239], [-7.713, -5.514, -9.74], [-5.842, -4.044, -9.686], [-3.938, -5.453, -9.68], [-9.526, -4.048, -9.61], [-1.957, -4.169, -9.624], [-5.774, 1.316, -9.629], [-7.702, -0.051, -9.567], [-5.725, -9.467, -9.557], [-3.751, -0.1, -9.541], [-11.479, -5.332, -9.442], [-5.784, -2.758, -7.703], [-7.689, -6.774, -7.734], [-1.909, -2.77, -7.716], [-5.746, 2.717, -7.726], [-3.85, -6.767, -7.714], [-9.61, -2.696, -7.693], [-7.68, -1.385, -7.652], [-5.768, -8.104, -7.667], [-7.681, 4.054, -7.648], [-3.836, -1.431, -7.633], [-5.767, -4.093, -5.766], [-5.758, 1.371, -5.783], [-1.912, -4.085, -5.763], [-5.765, -9.519, -5.776], [-9.623, -4.073, -5.776], [-3.844, 0.006, -5.764], [-7.702, -5.438, -5.785], [0.001, -0.004, -5.751], [-3.836, -5.438, -5.772], [-7.675, 0.008, -5.763], [-3.846, -1.36, -3.846], [-7.693, -6.8, -3.846], [-7.693, 4.08, -3.846], [-3.846, -6.8, -3.846], [-7.693, -1.36, -3.846], [-5.77, -8.159, -3.846], [-5.77, -2.72, -3.846], [-9.616, -2.72, -3.846], [-1.923, -2.72, -3.846], [-5.77, 2.72, -3.846], [-5.77, -9.519, -1.923], [-5.77, -4.08, -1.923], [-9.616, -4.08, -1.923], [-1.923, -4.08, -1.923], [-5.77, 1.36, -1.923], [-3.846, -5.44, -1.923], [-3.846, 0.0, -1.923], [-7.693, 0.0, -1.923], [0.0, 0.0, -1.923], [-7.693, -5.44, -1.923], [-3.846, -6.8, 0.0], [-3.846, -1.36, 0.0], [-7.693, -1.36, 0.0], [-7.693, 4.08, 0.0], [-7.693, -6.8, 0.0], [-1.923, -2.72, 0.0], [-5.77, -8.159, 0.0], [-5.77, 2.72, 0.0], [-9.616, -2.72, 0.0], [-5.77, -2.72, 0.0], [-1.923, -4.08, 1.923], [-5.77, -9.519, 1.923], [-5.77, 1.36, 1.923], [-9.616, -4.08, 1.923], [-5.77, -4.08, 1.923], [0.0, 0.0, 1.923], [-3.846, -5.44, 1.923], [-7.693, -5.44, 1.923], [-7.693, 0.0, 1.923], [-3.846, 0.0, 1.923], [-7.693, 4.08, 3.846], [-3.846, -6.8, 3.846], [-7.693, -6.8, 3.846], [-7.693, -1.36, 3.846], [-3.846, -1.36, 3.846], [-9.616, -2.72, 3.846], [-1.923, -2.72, 3.846], [-5.77, -2.72, 3.846], [-5.77, 2.72, 3.846], [-5.77, -8.159, 3.846], [-9.627, -4.078, 5.767], [-1.927, -4.08, 5.782], [-5.77, -4.084, 5.766], [-5.768, 1.357, 5.771], [-5.763, -9.511, 5.786], [-7.693, 0.002, 5.772], [-0.006, -0.01, 5.778], [-3.838, 0.002, 5.773], [-7.701, -5.434, 5.76], [-3.847, -5.445, 5.783], [-9.618, -2.704, 7.679], [-7.7, -6.8, 7.669], [-7.699, 4.055, 7.7], [-5.774, -2.711, 7.68], [-3.839, -1.375, 7.69], [-5.769, -8.137, 7.71], [-7.695, -1.358, 7.695], [-5.77, 2.703, 7.704], [-3.845, -6.774, 7.737], [-1.925, -2.744, 7.728], [-9.621, -4.099, 9.56], [-5.777, -4.093, 9.578], [-11.548, -5.405, 9.573], [-3.832, 0.018, 9.584], [-7.699, -5.454, 9.585], [-7.698, -0.014, 9.632], [-5.768, -9.502, 9.631], [-5.783, 1.347, 9.639], [-1.908, -4.087, 9.686], [-3.854, -5.448, 9.71], [-5.746, -2.75, 11.499], [-9.742, -2.752, 11.459], [-7.835, -1.388, 11.541], [-3.922, -1.248, 11.546], [-7.639, 4.217, 11.533], [-7.687, -6.859, 11.46], [-5.804, 2.76, 11.513], [-5.795, -8.222, 11.606], [-1.737, -2.741, 11.633], [-3.912, -6.794, 11.661], [-7.707, -5.471, 13.319], [-9.494, -3.997, 13.414], [-6.123, -1.029, 13.513], [-6.023, -3.845, 13.547], [-6.188, 1.616, 13.537], [-3.324, -5.534, 13.612], [-3.493, -2.921, 13.533], [-3.683, -0.23, 13.635], [-6.144, -9.23, 13.736], [-7.527, 5.04, 13.761], [-8.675, -1.131, 13.876], [-8.532, 2.064, 13.87], [-5.061, 3.241, 15.014], [-3.626, -8.239, 15.087], [-6.044, -6.441, 15.114], [-2.936, -2.051, 15.202], [-7.646, -2.976, 15.491], [-1.806, -0.404, 15.489], [-4.412, 1.456, 15.542], [-8.669, -4.615, 15.447], [-6.959, 3.286, 15.66], [-4.934, -4.855, 15.716], [-7.396, 0.2, 15.725], [-5.796, -3.18, 15.787], [-10.514, -4.47, 15.802], [-2.562, -6.748, 15.875], [-4.74, -1.655, 15.822], [-5.419, -8.132, 15.867], [-7.839, -6.228, 15.862], [-2.164, -3.617, 15.998], [-6.66, -1.482, 16.418], [-3.62, -0.138, 16.396], [-6.81, -4.696, 16.398], [-9.424, -2.957, 16.452], [-6.202, 1.625, 16.41], [-1.07, -2.012, 16.423], [-4.694, -9.849, 16.381], [-9.746, -6.148, 16.442], [-4.382, -6.569, 16.533], [-7.243, -8.016, 16.459], [-9.152, 0.127, 16.551], [-4.009, -3.391, 16.577], [-7.642, -3.073, 17.619], [-1.851, -0.379, 17.591], [-4.427, 1.464, 17.635], [-6.986, 3.277, 17.659], [-5.059, -4.886, 17.743], [-7.329, 0.12, 17.718], [-10.512, -4.457, 17.758], [-2.52, -6.719, 17.822], [-4.761, -1.713, 17.794], [-5.395, -8.065, 17.817], [-7.946, -6.252, 17.823], [-2.185, -3.55, 17.92], [-4.341, -6.552, 18.499], [-6.886, -4.741, 18.387], [-7.218, -7.938, 18.436], [-3.676, -0.194, 18.372], [-4.035, -3.395, 18.491], [-9.469, -2.969, 18.432], [-9.783, -6.131, 18.399], [-6.246, 1.611, 18.385], [-6.6, -1.562, 18.387], [-4.662, -9.757, 18.351], [-1.109, -2.022, 18.402], [-9.14, 0.201, 18.502], [-8.403, -1.478, 19.108], [-3.272, -5.066, 19.156], [-3.607, -8.265, 19.117], [-7.755, 4.911, 19.073], [-8.065, 1.746, 19.126], [-5.869, -3.227, 19.086], [-6.184, -6.418, 19.139], [-2.62, 1.275, 19.071], [-2.944, -1.866, 19.115], [-8.715, -4.635, 19.098], [-5.198, 3.087, 19.09], [-5.509, -0.068, 19.087], [-4.331, -6.564, 20.443], [-6.896, -4.766, 20.378], [-7.206, -7.916, 20.39], [-3.687, -0.219, 20.352], [-3.993, -3.377, 20.434], [-9.464, -2.943, 20.396], [-9.769, -6.118, 20.368], [-6.254, 1.605, 20.361], [-6.562, -1.557, 20.361], [-4.644, -9.743, 20.352], [-1.112, -2.043, 20.375], [-9.129, 0.252, 20.442], [-6.16, -6.428, 21.104], [-8.721, -4.622, 21.078], [-5.186, 3.089, 21.046], [-5.495, -0.05, 21.066], [-5.831, -3.237, 21.055], [-3.592, -8.24, 21.082], [-7.743, 4.891, 21.056], [-8.055, 1.756, 21.094], [-8.391, -1.44, 21.071], [-2.635, 1.281, 21.041], [-2.931, -1.87, 21.084], [-3.267, -5.06, 21.095], [-2.522, -6.742, 21.748], [-5.093, -4.911, 21.777], [-5.419, -8.11, 21.773], [-1.871, -0.371, 21.776], [-2.197, -3.555, 21.774], [-7.663, -3.113, 21.74], [-7.988, -6.294, 21.783], [-4.434, 1.432, 21.755], [-4.77, -1.734, 21.691], [-10.546, -4.485, 21.736], [-6.994, 3.248, 21.794], [-7.326, 0.064, 21.765], [-6.132, -6.417, 23.079], [-8.7, -4.635, 23.042], [-5.188, 3.1, 23.041], [-5.512, -0.047, 23.031], [-5.836, -3.26, 23.015], [-3.577, -8.233, 23.037], [-7.742, 4.883, 23.037], [-8.055, 1.741, 23.073], [-8.386, -1.436, 23.029], [-2.608, 1.274, 23.035], [-2.921, -1.893, 23.042], [-3.265, -5.045, 23.061], [-7.949, -6.287, 23.771], [-10.532, -4.465, 23.685], [-7.014, 3.225, 23.778], [-7.323, 0.066, 23.747], [-7.659, -3.13, 23.712], [-5.382, -8.089, 23.746], [-1.879, -0.413, 23.78], [-2.185, -3.552, 23.748], [-2.531, -6.734, 23.701], [-4.44, 1.418, 23.722], [-4.769, -1.733, 23.638], [-5.092, -4.908, 23.772]]}}], "notes_on_the_results": {"notes": ["the chemical potentials given are in the middle of the range that the two crystals allow; the search could add or remove atoms at those, as if from a reservoir, and the interface energy includes what that gained; had the two crystals been their only source, with pure elements left over, the same cells would give about 1.4 J/m², or less if those elements reacted in turn", "in 2 of its 4 cells the two crystals have mixed, so the interface isn't abrupt: the barrier there is that of the mixed layer found, and not of the contact's own crystal and face, and the interface energy includes the heat of that reaction, as far as this thin cell and short search let it go"]}, "run_times": ["structure search with the learned potential PET-MAD, 8 runs (128 to 346 atoms): 735 to 2,478 s each on 16 vCPUs (AMD EPYC, Intel Xeon).", "r²SCAN relaxation in our DFT code, 3 runs (177 to 314 atoms): 181 to 639 s each on 16 vCPUs (Intel Xeon).", "r²SCAN single point in our DFT code (177 atoms): 319 s on 16 vCPUs (AMD EPYC).", "r²SCAN relaxation in our DFT code (346 atoms): 1,906 s on 60 vCPUs (AMD EPYC).", "r²SCAN single point in our DFT code, 2 runs (314 to 346 atoms): 96 to 353 s each on 60 vCPUs (AMD EPYC, Intel Xeon).", "r²SCAN single point in our DFT code (235 atoms): 99 s on 16 vCPUs (AMD EPYC)."]}